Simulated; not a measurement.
{"series": "XPS shifts: single H atoms in oxygen vacancies in amorphous In–Ga–Zn oxide (In:Ga:Zn = 1:1:2)", "what_changes": "the site", "about": "These values are gathered from the members' own records, and the series may have further members that aren't given here. A pair of members is compared in the methods that have both. The methods disagree on it if two put it in opposite orders, each by more than any stated margin, and it's otherwise too close to tell if one is within that margin. Signs are counted likewise. A percentage is null where the mean size is within the margin. Agreement between methods doesn't show that they're right.", "quantities": [{"quantity": "the change from the perfect film in the mean initial-state shift of the O within 4 Å of the defect at charge −1 (with two electrons trapped on metals), in eV", "methods_and_checks": ["Plane-wave PAW DFT in VASP 6.6.1, with the potentials In_d, Ga_d_GW, Zn, O and H, at 450 eV, in a periodic amorphous cell of about 72 metal atoms, made self-consistent at the one k-point (¼, ¼, ¼). Each run begins with a rough one in PBEsol, which in a charged cell gives a BRMIX warning, as it starts from neutral atoms. Every run is a single point at a structure that r²SCAN relaxed in our DFT code, in a cell that a learned potential had quenched. A defect's structure is a minimum from a search about one site. It needn't be the lowest there, nor its charge the stable one. The cell has one defect for about 100 O, and a uniform background cancels any charge. Its O are matched to the perfect film's by the least movement, which also names any vacant site, and a distance from the defect is from the nearest of that site and its H. r²SCAN and LAK are meta-GGAs, and HSE06 is a screened hybrid. A shift is a core electron's binding energy, as XPS sees it, less its element's mean in the perfect cell. An initial-state shift has no hole, and is that of the depth of r²SCAN's 1s level, for the metals too. A shift with the hole comes from the cost in total energy of taking an electron from one atom's O 1s, In 3d, Ga 2p or Zn 2p shell and out of the cell, while the valence electrons relax, without spin, and the atoms and the other core electrons are held. That cost less the 1s level's depth is set against its mean over eight O, or two atoms of that metal, drawn at random from the perfect cell, and the difference is added to the initial-state shift. A defect's cell is aligned with the perfect one on the levels of the half of the atoms that lie furthest from the defect. The atoms described are any hydroxyl's O, the nearest metal to any H on metal and, where electrons are trapped, the nearby metal or pair of metals whose spheres gain most s electrons in r²SCAN. Beside an H, those must also match the metals that hold the electrons in our DFT code. If that leaves no O or no metal, the most changed one is added, which is that within 4 Å whose 1s level the defect moves most, up or down. In, Ga and Zn count as bonded to O within 2.65, 2.35 and 2.5 Å, and to H within 2.45, 2.2 and 2.25, and H to O within 1.3. An initial-state shift can have the wrong sign beside a defect: in our first 450 or so defects, r²SCAN's hole added 0.4 to 1.0 eV at a hydroxyl, and took 0.3 to 1.0 eV from a metal with trapped electrons, 0.2 ± 0.1 from a hydride's metal and 0.1 ± 0.2 from an O beside a vacancy. Beside a charged defect that was alone, with no free carriers, the shifts would be roughly 0.2 eV higher for each positive charge and lower for each negative one, which can be 100% of them, and that isn't added. The few drawn atoms leave the zero of the shifts with a hole unsure by about 0.04 eV, or 8% of a shift of 0.5 eV. In five defects' cells, a cutoff of 600 eV or four k-points moved r²SCAN's shifts by at most 0.01 eV, or 2% of their mean size. Between gases, such shifts were within about 5% of those of PySCF with all electrons, though each metal had only two or three gases. No larger cell was tried, and no second code has repeated a film. Against hydroxyls' measured O 1s shifts in eight crystalline hydroxides and oxyhydroxides, r²SCAN's were 14% (0.16 eV) off on average, mostly too small, which passes our bar of 25%. LAK's and HSE06's were 12% off. In amorphous InGaZnO₄, ZnGa₂O₄ and ZnAl₂O₄, seven separations of O 1s from a metal's line, less the same in that metal's own oxide, were 92% (0.23 eV) off in r²SCAN, which misses that bar, though the sources themselves scatter by 0.1 to 0.3 eV. The shifts of metal–metal bonds in GaSe and InSe had the right sign and were 33% too small, but are too few for a test. No shift at a vacancy or a hydride was checked."], "members": [{"member": "cell 1, site 132", "note": "Its form is shallow in r²SCAN, and may ionise in a larger cell. Its form leaves a lasting rearrangement of the film. Its form lies over another that a wider search found at its site. Its form is of a sort that in HSE06 is almost never as stable as charge +1, except in Ga-rich films with no In.", "r²SCAN": -0.03}, {"member": "cell 1, site 132, from a later search", "note": "Its form is of a sort that in HSE06 is almost never as stable as charge +1, except in Ga-rich films with no In.", "r²SCAN": -0.09}, {"member": "cell 1, site 73", "note": "Its form is of a sort that in HSE06 is almost never as stable as charge +1, except in Ga-rich films with no In.", "r²SCAN": 0.03}, {"member": "cell 1, site 81", "note": "Its form is shallow in r²SCAN, and may ionise in a larger cell. Its form lies over another that a wider search found at its site. Its form is of a sort that in HSE06 is almost never as stable as charge +1, except in Ga-rich films with no In.", "r²SCAN": -0.09}, {"member": "cell 2, site 115", "note": "Its form is shallow in r²SCAN, and may ionise in a larger cell. Its form leaves a lasting rearrangement of the film. Its form lies over another that a wider search found at its site. Its form is of a sort that in HSE06 is almost never as stable as charge +1, except in Ga-rich films with no In."}, {"note": "Its form is shallow in r²SCAN, and may ionise in a larger cell. Its form leaves a lasting rearrangement of the film. Its form is of a sort that in HSE06 is almost never as stable as charge +1, except in Ga-rich films with no In.", "r²SCAN": -0.02}, {"member": "cell 2, site 126", "note": "Its form leaves a lasting rearrangement of the film. Its form is of a sort that in HSE06 is almost never as stable as charge +1, except in Ga-rich films with no In.", "r²SCAN": -0.14}, {"member": "cell 2, site 153", "note": "Its form is shallow in r²SCAN, and may ionise in a larger cell. Its form is of a sort that in HSE06 is almost never as stable as charge +1, except in Ga-rich films with no In.", "r²SCAN": -0.03}, {"member": "cell 3, site 109", "note": "Its form is shallow in r²SCAN, and may ionise in a larger cell. Its form leaves a lasting rearrangement of the film. Its form lies over another that a wider search found at its site. Its form is of a sort that in HSE06 is almost never as stable as charge +1, except in Ga-rich films with no In.", "r²SCAN": -0.02}, {"member": "cell 3, site 120", "note": "Its form is shallow in r²SCAN, and may ionise in a larger cell. Its form is of a sort that in HSE06 is almost never as stable as charge +1, except in Ga-rich films with no In."}, {"member": "cell 3, site 122", "note": "Its form leaves a lasting rearrangement of the film. Its form lies over another that a wider search found at its site. Its form is of a sort that in HSE06 is almost never as stable as charge +1, except in Ga-rich films with no In.", "r²SCAN": -0.04}, {"member": "cell 4, site 107", "note": "Its form is shallow in r²SCAN, and may ionise in a larger cell. Its form leaves a lasting rearrangement of the film. Its form is of a sort that in HSE06 is almost never as stable as charge +1, except in Ga-rich films with no In.", "r²SCAN": 0.12}, {"member": "cell 4, site 136", "note": "Its form leaves a lasting rearrangement of the film. Its form lies over another that a wider search found at its site. Its form is of a sort that in HSE06 is almost never as stable as charge +1, except in Ga-rich films with no In.", "r²SCAN": -0.19}, {"member": "cell 4, site 136, from a later search", "note": "Its form is of a sort that in HSE06 is almost never as stable as charge +1, except in Ga-rich films with no In.", "r²SCAN": -0.13}, {"member": "cell 4, site 85", "note": "Its form is shallow in r²SCAN, and may ionise in a larger cell. Its form leaves a lasting rearrangement of the film. Its form lies over another that a wider search found at its site. Its form is of a sort that in HSE06 is almost never as stable as charge +1, except in Ga-rich films with no In.", "r²SCAN": 0.18}, {"member": "cell 5, site 118", "note": "Its form is shallow in r²SCAN, and may ionise in a larger cell. Its form lies over another that a wider search found at its site. Its form is of a sort that in HSE06 is almost never as stable as charge +1, except in Ga-rich films with no In.", "r²SCAN": -0.07}, {"member": "cell 5, site 159", "note": "Its form lies over another that a wider search found at its site. Its form is of a sort that in HSE06 is almost never as stable as charge +1, except in Ga-rich films with no In.", "r²SCAN": -0.09}, {"member": "cell 5, site 159, from a later search", "note": "Its form is of a sort that in HSE06 is almost never as stable as charge +1, except in Ga-rich films with no In.", "r²SCAN": -0.18}, {"member": "cell 5, site 81", "note": "Its form is of a sort that in HSE06 is almost never as stable as charge +1, except in Ga-rich films with no In.", "r²SCAN": -0.15}, {"member": "cell 6, site 116", "note": "Its form is shallow in r²SCAN, and may ionise in a larger cell. Its form is of a sort that in HSE06 is almost never as stable as charge +1, except in Ga-rich films with no In.", "r²SCAN": 0.01}, {"member": "cell 6, site 122", "note": "Its form is shallow in r²SCAN, and may ionise in a larger cell. Its form lies over another that a wider search found at its site. Its form is of a sort that in HSE06 is almost never as stable as charge +1, except in Ga-rich films with no In.", "r²SCAN": -0.22}, {"member": "cell 6, site 156", "note": "Its form is shallow in r²SCAN, and may ionise in a larger cell. Its form lies over another that a wider search found at its site. Its form is of a sort that in HSE06 is almost never as stable as charge +1, except in Ga-rich films with no In.", "r²SCAN": -0.09}, {"member": "cell 7, site 108", "note": "Its form is shallow in r²SCAN, and may ionise in a larger cell. Its form lies over another that a wider search found at its site. Its form is of a sort that in HSE06 is almost never as stable as charge +1, except in Ga-rich films with no In.", "r²SCAN": -0.13}, {"member": "cell 7, site 125", "note": "Its form is of a sort that in HSE06 is almost never as stable as charge +1, except in Ga-rich films with no In.", "r²SCAN": -0.15}, {"member": "cell 7, site 139", "note": "Its form lies over another that a wider search found at its site. Its form is of a sort that in HSE06 is almost never as stable as charge +1, except in Ga-rich films with no In.", "r²SCAN": 0.0}, {"member": "cell 7, site 139, from a later search", "note": "Its form is shallow in r²SCAN, and may ionise in a larger cell. Its form is of a sort that in HSE06 is almost never as stable as charge +1, except in Ga-rich films with no In.", "r²SCAN": -0.12}, {"member": "cell 8, site 130", "note": "Its form is of a sort that in HSE06 is almost never as stable as charge +1, except in Ga-rich films with no In."}, {"member": "cell 8, site 133", "note": "Its form is of a sort that in HSE06 is almost never as stable as charge +1, except in Ga-rich films with no In.", "r²SCAN": 0.13}, {"member": "cell 8, site 79", "note": "Its form leaves a lasting rearrangement of the film. Its form is of a sort that in HSE06 is almost never as stable as charge +1, except in Ga-rich films with no In.", "r²SCAN": -0.13}]}, {"quantity": "the change from the perfect film in the number of the cell's O with an initial-state shift of over +0.8 eV at charge −1 (with two electrons trapped on metals)", "methods_and_checks": ["Plane-wave PAW DFT in VASP 6.6.1, with the potentials In_d, Ga_d_GW, Zn, O and H, at 450 eV, in a periodic amorphous cell of about 72 metal atoms, made self-consistent at the one k-point (¼, ¼, ¼). Each run begins with a rough one in PBEsol, which in a charged cell gives a BRMIX warning, as it starts from neutral atoms. Every run is a single point at a structure that r²SCAN relaxed in our DFT code, in a cell that a learned potential had quenched. A defect's structure is a minimum from a search about one site. It needn't be the lowest there, nor its charge the stable one. The cell has one defect for about 100 O, and a uniform background cancels any charge. Its O are matched to the perfect film's by the least movement, which also names any vacant site, and a distance from the defect is from the nearest of that site and its H. r²SCAN and LAK are meta-GGAs, and HSE06 is a screened hybrid. A shift is a core electron's binding energy, as XPS sees it, less its element's mean in the perfect cell. An initial-state shift has no hole, and is that of the depth of r²SCAN's 1s level, for the metals too. A shift with the hole comes from the cost in total energy of taking an electron from one atom's O 1s, In 3d, Ga 2p or Zn 2p shell and out of the cell, while the valence electrons relax, without spin, and the atoms and the other core electrons are held. That cost less the 1s level's depth is set against its mean over eight O, or two atoms of that metal, drawn at random from the perfect cell, and the difference is added to the initial-state shift. A defect's cell is aligned with the perfect one on the levels of the half of the atoms that lie furthest from the defect. The atoms described are any hydroxyl's O, the nearest metal to any H on metal and, where electrons are trapped, the nearby metal or pair of metals whose spheres gain most s electrons in r²SCAN. Beside an H, those must also match the metals that hold the electrons in our DFT code. If that leaves no O or no metal, the most changed one is added, which is that within 4 Å whose 1s level the defect moves most, up or down. In, Ga and Zn count as bonded to O within 2.65, 2.35 and 2.5 Å, and to H within 2.45, 2.2 and 2.25, and H to O within 1.3. An initial-state shift can have the wrong sign beside a defect: in our first 450 or so defects, r²SCAN's hole added 0.4 to 1.0 eV at a hydroxyl, and took 0.3 to 1.0 eV from a metal with trapped electrons, 0.2 ± 0.1 from a hydride's metal and 0.1 ± 0.2 from an O beside a vacancy. Beside a charged defect that was alone, with no free carriers, the shifts would be roughly 0.2 eV higher for each positive charge and lower for each negative one, which can be 100% of them, and that isn't added. The few drawn atoms leave the zero of the shifts with a hole unsure by about 0.04 eV, or 8% of a shift of 0.5 eV. In five defects' cells, a cutoff of 600 eV or four k-points moved r²SCAN's shifts by at most 0.01 eV, or 2% of their mean size. Between gases, such shifts were within about 5% of those of PySCF with all electrons, though each metal had only two or three gases. No larger cell was tried, and no second code has repeated a film. Against hydroxyls' measured O 1s shifts in eight crystalline hydroxides and oxyhydroxides, r²SCAN's were 14% (0.16 eV) off on average, mostly too small, which passes our bar of 25%. LAK's and HSE06's were 12% off. In amorphous InGaZnO₄, ZnGa₂O₄ and ZnAl₂O₄, seven separations of O 1s from a metal's line, less the same in that metal's own oxide, were 92% (0.23 eV) off in r²SCAN, which misses that bar, though the sources themselves scatter by 0.1 to 0.3 eV. The shifts of metal–metal bonds in GaSe and InSe had the right sign and were 33% too small, but are too few for a test. No shift at a vacancy or a hydride was checked."], "members": [{"member": "cell 1, site 132", "note": "Its form is shallow in r²SCAN, and may ionise in a larger cell. Its form leaves a lasting rearrangement of the film. Its form lies over another that a wider search found at its site. Its form is of a sort that in HSE06 is almost never as stable as charge +1, except in Ga-rich films with no In.", "r²SCAN": 1.0}, {"member": "cell 1, site 132, from a later search", "note": "Its form is of a sort that in HSE06 is almost never as stable as charge +1, except in Ga-rich films with no In.", "r²SCAN": 0.0}, {"member": "cell 1, site 73", "note": "Its form is of a sort that in HSE06 is almost never as stable as charge +1, except in Ga-rich films with no In.", "r²SCAN": 2.0}, {"member": "cell 1, site 81", "note": "Its form is shallow in r²SCAN, and may ionise in a larger cell. Its form lies over another that a wider search found at its site. Its form is of a sort that in HSE06 is almost never as stable as charge +1, except in Ga-rich films with no In.", "r²SCAN": -1.0}, {"member": "cell 2, site 115", "note": "Its form is shallow in r²SCAN, and may ionise in a larger cell. Its form leaves a lasting rearrangement of the film. Its form lies over another that a wider search found at its site. Its form is of a sort that in HSE06 is almost never as stable as charge +1, except in Ga-rich films with no In.", "r²SCAN": 1.0}, {"note": "Its form is shallow in r²SCAN, and may ionise in a larger cell. Its form leaves a lasting rearrangement of the film. Its form is of a sort that in HSE06 is almost never as stable as charge +1, except in Ga-rich films with no In.", "r²SCAN": -1.0}, {"member": "cell 2, site 126", "note": "Its form leaves a lasting rearrangement of the film. Its form is of a sort that in HSE06 is almost never as stable as charge +1, except in Ga-rich films with no In.", "r²SCAN": -2.0}, {"member": "cell 2, site 153", "note": "Its form is shallow in r²SCAN, and may ionise in a larger cell. Its form is of a sort that in HSE06 is almost never as stable as charge +1, except in Ga-rich films with no In.", "r²SCAN": -1.0}, {"member": "cell 3, site 109", "note": "Its form is shallow in r²SCAN, and may ionise in a larger cell. Its form leaves a lasting rearrangement of the film. Its form lies over another that a wider search found at its site. Its form is of a sort that in HSE06 is almost never as stable as charge +1, except in Ga-rich films with no In.", "r²SCAN": -1.0}, {"member": "cell 3, site 120", "note": "Its form is shallow in r²SCAN, and may ionise in a larger cell. Its form is of a sort that in HSE06 is almost never as stable as charge +1, except in Ga-rich films with no In.", "r²SCAN": 0.0}, {"member": "cell 3, site 122", "note": "Its form leaves a lasting rearrangement of the film. Its form lies over another that a wider search found at its site. Its form is of a sort that in HSE06 is almost never as stable as charge +1, except in Ga-rich films with no In.", "r²SCAN": -1.0}, {"member": "cell 4, site 107", "note": "Its form is shallow in r²SCAN, and may ionise in a larger cell. Its form leaves a lasting rearrangement of the film. Its form is of a sort that in HSE06 is almost never as stable as charge +1, except in Ga-rich films with no In.", "r²SCAN": 2.0}, {"member": "cell 4, site 136", "note": "Its form leaves a lasting rearrangement of the film. Its form lies over another that a wider search found at its site. Its form is of a sort that in HSE06 is almost never as stable as charge +1, except in Ga-rich films with no In.", "r²SCAN": 2.0}, {"member": "cell 4, site 136, from a later search", "note": "Its form is of a sort that in HSE06 is almost never as stable as charge +1, except in Ga-rich films with no In.", "r²SCAN": 2.0}, {"member": "cell 4, site 85", "note": "Its form is shallow in r²SCAN, and may ionise in a larger cell. Its form leaves a lasting rearrangement of the film. Its form lies over another that a wider search found at its site. Its form is of a sort that in HSE06 is almost never as stable as charge +1, except in Ga-rich films with no In.", "r²SCAN": 1.0}, {"member": "cell 5, site 118", "note": "Its form is shallow in r²SCAN, and may ionise in a larger cell. Its form lies over another that a wider search found at its site. Its form is of a sort that in HSE06 is almost never as stable as charge +1, except in Ga-rich films with no In.", "r²SCAN": 0.0}, {"member": "cell 5, site 159", "note": "Its form lies over another that a wider search found at its site. Its form is of a sort that in HSE06 is almost never as stable as charge +1, except in Ga-rich films with no In.", "r²SCAN": 1.0}, {"member": "cell 5, site 159, from a later search", "note": "Its form is of a sort that in HSE06 is almost never as stable as charge +1, except in Ga-rich films with no In.", "r²SCAN": 0.0}, {"member": "cell 5, site 81", "note": "Its form is of a sort that in HSE06 is almost never as stable as charge +1, except in Ga-rich films with no In.", "r²SCAN": 0.0}, {"member": "cell 6, site 116", "note": "Its form is shallow in r²SCAN, and may ionise in a larger cell. Its form is of a sort that in HSE06 is almost never as stable as charge +1, except in Ga-rich films with no In.", "r²SCAN": -1.0}, {"member": "cell 6, site 122", "note": "Its form is shallow in r²SCAN, and may ionise in a larger cell. Its form lies over another that a wider search found at its site. Its form is of a sort that in HSE06 is almost never as stable as charge +1, except in Ga-rich films with no In.", "r²SCAN": -1.0}, {"member": "cell 6, site 156", "note": "Its form is shallow in r²SCAN, and may ionise in a larger cell. Its form lies over another that a wider search found at its site. Its form is of a sort that in HSE06 is almost never as stable as charge +1, except in Ga-rich films with no In.", "r²SCAN": -1.0}, {"member": "cell 7, site 108", "note": "Its form is shallow in r²SCAN, and may ionise in a larger cell. Its form lies over another that a wider search found at its site. Its form is of a sort that in HSE06 is almost never as stable as charge +1, except in Ga-rich films with no In.", "r²SCAN": 0.0}, {"member": "cell 7, site 125", "note": "Its form is of a sort that in HSE06 is almost never as stable as charge +1, except in Ga-rich films with no In.", "r²SCAN": -1.0}, {"member": "cell 7, site 139", "note": "Its form lies over another that a wider search found at its site. Its form is of a sort that in HSE06 is almost never as stable as charge +1, except in Ga-rich films with no In.", "r²SCAN": -2.0}, {"member": "cell 7, site 139, from a later search", "note": "Its form is shallow in r²SCAN, and may ionise in a larger cell. Its form is of a sort that in HSE06 is almost never as stable as charge +1, except in Ga-rich films with no In.", "r²SCAN": 0.0}, {"member": "cell 8, site 130", "note": "Its form is of a sort that in HSE06 is almost never as stable as charge +1, except in Ga-rich films with no In.", "r²SCAN": 0.0}, {"member": "cell 8, site 133", "note": "Its form is of a sort that in HSE06 is almost never as stable as charge +1, except in Ga-rich films with no In.", "r²SCAN": 2.0}, {"member": "cell 8, site 79", "note": "Its form leaves a lasting rearrangement of the film. Its form is of a sort that in HSE06 is almost never as stable as charge +1, except in Ga-rich films with no In.", "r²SCAN": 0.0}]}, {"quantity": "the change from the perfect film in the mean initial-state shift of the O within 4 Å of the defect at charge +1, in eV", "methods_and_checks": ["Plane-wave PAW DFT in VASP 6.6.1, with the potentials In_d, Ga_d_GW, Zn, O and H, at 450 eV, in a periodic amorphous cell of about 72 metal atoms, made self-consistent at the one k-point (¼, ¼, ¼). Each run begins with a rough one in PBEsol, which in a charged cell gives a BRMIX warning, as it starts from neutral atoms. Every run is a single point at a structure that r²SCAN relaxed in our DFT code, in a cell that a learned potential had quenched. A defect's structure is a minimum from a search about one site. It needn't be the lowest there, nor its charge the stable one. The cell has one defect for about 100 O, and a uniform background cancels any charge. Its O are matched to the perfect film's by the least movement, which also names any vacant site, and a distance from the defect is from the nearest of that site and its H. r²SCAN and LAK are meta-GGAs, and HSE06 is a screened hybrid. A shift is a core electron's binding energy, as XPS sees it, less its element's mean in the perfect cell. An initial-state shift has no hole, and is that of the depth of r²SCAN's 1s level, for the metals too. A shift with the hole comes from the cost in total energy of taking an electron from one atom's O 1s, In 3d, Ga 2p or Zn 2p shell and out of the cell, while the valence electrons relax, without spin, and the atoms and the other core electrons are held. That cost less the 1s level's depth is set against its mean over eight O, or two atoms of that metal, drawn at random from the perfect cell, and the difference is added to the initial-state shift. A defect's cell is aligned with the perfect one on the levels of the half of the atoms that lie furthest from the defect. The atoms described are any hydroxyl's O, the nearest metal to any H on metal and, where electrons are trapped, the nearby metal or pair of metals whose spheres gain most s electrons in r²SCAN. Beside an H, those must also match the metals that hold the electrons in our DFT code. If that leaves no O or no metal, the most changed one is added, which is that within 4 Å whose 1s level the defect moves most, up or down. In, Ga and Zn count as bonded to O within 2.65, 2.35 and 2.5 Å, and to H within 2.45, 2.2 and 2.25, and H to O within 1.3. An initial-state shift can have the wrong sign beside a defect: in our first 450 or so defects, r²SCAN's hole added 0.4 to 1.0 eV at a hydroxyl, and took 0.3 to 1.0 eV from a metal with trapped electrons, 0.2 ± 0.1 from a hydride's metal and 0.1 ± 0.2 from an O beside a vacancy. Beside a charged defect that was alone, with no free carriers, the shifts would be roughly 0.2 eV higher for each positive charge and lower for each negative one, which can be 100% of them, and that isn't added. The few drawn atoms leave the zero of the shifts with a hole unsure by about 0.04 eV, or 8% of a shift of 0.5 eV. In five defects' cells, a cutoff of 600 eV or four k-points moved r²SCAN's shifts by at most 0.01 eV, or 2% of their mean size. Between gases, such shifts were within about 5% of those of PySCF with all electrons, though each metal had only two or three gases. No larger cell was tried, and no second code has repeated a film. Against hydroxyls' measured O 1s shifts in eight crystalline hydroxides and oxyhydroxides, r²SCAN's were 14% (0.16 eV) off on average, mostly too small, which passes our bar of 25%. LAK's and HSE06's were 12% off. In amorphous InGaZnO₄, ZnGa₂O₄ and ZnAl₂O₄, seven separations of O 1s from a metal's line, less the same in that metal's own oxide, were 92% (0.23 eV) off in r²SCAN, which misses that bar, though the sources themselves scatter by 0.1 to 0.3 eV. The shifts of metal–metal bonds in GaSe and InSe had the right sign and were 33% too small, but are too few for a test. No shift at a vacancy or a hydride was checked."], "members": [{"member": "cell 1, site 132"}, {"member": "cell 1, site 73", "r²SCAN": 0.09}, {"member": "cell 1, site 81", "r²SCAN": 0.07}, {"member": "cell 2, site 115", "note": "Its form lies over another that a wider search found at its site."}, {"member": "cell 2, site 126", "note": "Its form leaves a lasting rearrangement of the film.", "r²SCAN": 0.06}, {"member": "cell 2, site 153", "note": "Its form lies over another that a wider search found at its site."}, {"member": "cell 3, site 109", "r²SCAN": 0.13}, {"member": "cell 3, site 120", "note": "Its form lies over another that a wider search found at its site.", "r²SCAN": -0.01}, {"member": "cell 3, site 122", "note": "Its form leaves a lasting rearrangement of the film.", "r²SCAN": 0.1}, {"member": "cell 4, site 107", "r²SCAN": 0.15}, {"member": "cell 4, site 136", "note": "Its form leaves a lasting rearrangement of the film.", "r²SCAN": -0.03}, {"member": "cell 4, site 85", "r²SCAN": 0.19}, {"member": "cell 5, site 118", "r²SCAN": 0.21}, {"member": "cell 5, site 159", "r²SCAN": 0.23}, {"member": "cell 5, site 81", "r²SCAN": 0.2}, {"member": "cell 6, site 116", "r²SCAN": 0.29}, {"member": "cell 6, site 122", "note": "Its form lies over another that a wider search found at its site.", "r²SCAN": 0.08}, {"member": "cell 6, site 156", "note": "Its form leaves a lasting rearrangement of the film.", "r²SCAN": 0.15}, {"member": "cell 7, site 108"}, {"member": "cell 7, site 125", "r²SCAN": 0.05}, {"member": "cell 7, site 139"}, {"member": "cell 8, site 130", "r²SCAN": 0.12}, {"member": "cell 8, site 133", "r²SCAN": 0.15}, {"member": "cell 8, site 79", "note": "Its form leaves a lasting rearrangement of the film."}]}, {"quantity": "the change from the perfect film in the number of the cell's O with an initial-state shift of over +0.8 eV at charge +1", "methods_and_checks": ["Plane-wave PAW DFT in VASP 6.6.1, with the potentials In_d, Ga_d_GW, Zn, O and H, at 450 eV, in a periodic amorphous cell of about 72 metal atoms, made self-consistent at the one k-point (¼, ¼, ¼). Each run begins with a rough one in PBEsol, which in a charged cell gives a BRMIX warning, as it starts from neutral atoms. Every run is a single point at a structure that r²SCAN relaxed in our DFT code, in a cell that a learned potential had quenched. A defect's structure is a minimum from a search about one site. It needn't be the lowest there, nor its charge the stable one. The cell has one defect for about 100 O, and a uniform background cancels any charge. Its O are matched to the perfect film's by the least movement, which also names any vacant site, and a distance from the defect is from the nearest of that site and its H. r²SCAN and LAK are meta-GGAs, and HSE06 is a screened hybrid. A shift is a core electron's binding energy, as XPS sees it, less its element's mean in the perfect cell. An initial-state shift has no hole, and is that of the depth of r²SCAN's 1s level, for the metals too. A shift with the hole comes from the cost in total energy of taking an electron from one atom's O 1s, In 3d, Ga 2p or Zn 2p shell and out of the cell, while the valence electrons relax, without spin, and the atoms and the other core electrons are held. That cost less the 1s level's depth is set against its mean over eight O, or two atoms of that metal, drawn at random from the perfect cell, and the difference is added to the initial-state shift. A defect's cell is aligned with the perfect one on the levels of the half of the atoms that lie furthest from the defect. The atoms described are any hydroxyl's O, the nearest metal to any H on metal and, where electrons are trapped, the nearby metal or pair of metals whose spheres gain most s electrons in r²SCAN. Beside an H, those must also match the metals that hold the electrons in our DFT code. If that leaves no O or no metal, the most changed one is added, which is that within 4 Å whose 1s level the defect moves most, up or down. In, Ga and Zn count as bonded to O within 2.65, 2.35 and 2.5 Å, and to H within 2.45, 2.2 and 2.25, and H to O within 1.3. An initial-state shift can have the wrong sign beside a defect: in our first 450 or so defects, r²SCAN's hole added 0.4 to 1.0 eV at a hydroxyl, and took 0.3 to 1.0 eV from a metal with trapped electrons, 0.2 ± 0.1 from a hydride's metal and 0.1 ± 0.2 from an O beside a vacancy. Beside a charged defect that was alone, with no free carriers, the shifts would be roughly 0.2 eV higher for each positive charge and lower for each negative one, which can be 100% of them, and that isn't added. The few drawn atoms leave the zero of the shifts with a hole unsure by about 0.04 eV, or 8% of a shift of 0.5 eV. In five defects' cells, a cutoff of 600 eV or four k-points moved r²SCAN's shifts by at most 0.01 eV, or 2% of their mean size. Between gases, such shifts were within about 5% of those of PySCF with all electrons, though each metal had only two or three gases. No larger cell was tried, and no second code has repeated a film. Against hydroxyls' measured O 1s shifts in eight crystalline hydroxides and oxyhydroxides, r²SCAN's were 14% (0.16 eV) off on average, mostly too small, which passes our bar of 25%. LAK's and HSE06's were 12% off. In amorphous InGaZnO₄, ZnGa₂O₄ and ZnAl₂O₄, seven separations of O 1s from a metal's line, less the same in that metal's own oxide, were 92% (0.23 eV) off in r²SCAN, which misses that bar, though the sources themselves scatter by 0.1 to 0.3 eV. The shifts of metal–metal bonds in GaSe and InSe had the right sign and were 33% too small, but are too few for a test. No shift at a vacancy or a hydride was checked."], "members": [{"member": "cell 1, site 132", "r²SCAN": 1.0}, {"member": "cell 1, site 73", "r²SCAN": 0.0}, {"member": "cell 1, site 81", "r²SCAN": 0.0}, {"member": "cell 2, site 115", "note": "Its form lies over another that a wider search found at its site.", "r²SCAN": -1.0}, {"member": "cell 2, site 126", "note": "Its form leaves a lasting rearrangement of the film.", "r²SCAN": 1.0}, {"member": "cell 2, site 153", "note": "Its form lies over another that a wider search found at its site.", "r²SCAN": 1.0}, {"member": "cell 3, site 109", "r²SCAN": 1.0}, {"member": "cell 3, site 120", "note": "Its form lies over another that a wider search found at its site.", "r²SCAN": -1.0}, {"member": "cell 3, site 122", "note": "Its form leaves a lasting rearrangement of the film.", "r²SCAN": -1.0}, {"member": "cell 4, site 107", "r²SCAN": 0.0}, {"member": "cell 4, site 136", "note": "Its form leaves a lasting rearrangement of the film.", "r²SCAN": 0.0}, {"member": "cell 4, site 85", "r²SCAN": 1.0}, {"member": "cell 5, site 118", "r²SCAN": 1.0}, {"member": "cell 5, site 159", "r²SCAN": 0.0}, {"member": "cell 5, site 81", "r²SCAN": 1.0}, {"member": "cell 6, site 116", "r²SCAN": 0.0}, {"member": "cell 6, site 122", "note": "Its form lies over another that a wider search found at its site.", "r²SCAN": 0.0}, {"member": "cell 6, site 156", "note": "Its form leaves a lasting rearrangement of the film.", "r²SCAN": 0.0}, {"member": "cell 7, site 108", "r²SCAN": 1.0}, {"member": "cell 7, site 125", "r²SCAN": 0.0}, {"member": "cell 7, site 139", "r²SCAN": 0.0}, {"member": "cell 8, site 130", "r²SCAN": 1.0}, {"member": "cell 8, site 133", "r²SCAN": 3.0}, {"member": "cell 8, site 79", "note": "Its form leaves a lasting rearrangement of the film.", "r²SCAN": 3.0}]}, {"quantity": "the Ga 2p shift of the nearest metal to an H on metal at charge −1 (with two electrons trapped on metals), with the hole, in eV", "methods_and_checks": ["Plane-wave PAW DFT in VASP 6.6.1, with the potentials In_d, Ga_d_GW, Zn, O and H, at 450 eV, in a periodic amorphous cell of about 72 metal atoms, made self-consistent at the one k-point (¼, ¼, ¼). Each run begins with a rough one in PBEsol, which in a charged cell gives a BRMIX warning, as it starts from neutral atoms. Every run is a single point at a structure that r²SCAN relaxed in our DFT code, in a cell that a learned potential had quenched. A defect's structure is a minimum from a search about one site. It needn't be the lowest there, nor its charge the stable one. The cell has one defect for about 100 O, and a uniform background cancels any charge. Its O are matched to the perfect film's by the least movement, which also names any vacant site, and a distance from the defect is from the nearest of that site and its H. r²SCAN and LAK are meta-GGAs, and HSE06 is a screened hybrid. A shift is a core electron's binding energy, as XPS sees it, less its element's mean in the perfect cell. An initial-state shift has no hole, and is that of the depth of r²SCAN's 1s level, for the metals too. A shift with the hole comes from the cost in total energy of taking an electron from one atom's O 1s, In 3d, Ga 2p or Zn 2p shell and out of the cell, while the valence electrons relax, without spin, and the atoms and the other core electrons are held. That cost less the 1s level's depth is set against its mean over eight O, or two atoms of that metal, drawn at random from the perfect cell, and the difference is added to the initial-state shift. A defect's cell is aligned with the perfect one on the levels of the half of the atoms that lie furthest from the defect. The atoms described are any hydroxyl's O, the nearest metal to any H on metal and, where electrons are trapped, the nearby metal or pair of metals whose spheres gain most s electrons in r²SCAN. Beside an H, those must also match the metals that hold the electrons in our DFT code. If that leaves no O or no metal, the most changed one is added, which is that within 4 Å whose 1s level the defect moves most, up or down. In, Ga and Zn count as bonded to O within 2.65, 2.35 and 2.5 Å, and to H within 2.45, 2.2 and 2.25, and H to O within 1.3. An initial-state shift can have the wrong sign beside a defect: in our first 450 or so defects, r²SCAN's hole added 0.4 to 1.0 eV at a hydroxyl, and took 0.3 to 1.0 eV from a metal with trapped electrons, 0.2 ± 0.1 from a hydride's metal and 0.1 ± 0.2 from an O beside a vacancy. Beside a charged defect that was alone, with no free carriers, the shifts would be roughly 0.2 eV higher for each positive charge and lower for each negative one, which can be 100% of them, and that isn't added. The few drawn atoms leave the zero of the shifts with a hole unsure by about 0.04 eV, or 8% of a shift of 0.5 eV. In five defects' cells, a cutoff of 600 eV or four k-points moved r²SCAN's shifts by at most 0.01 eV, or 2% of their mean size. Between gases, such shifts were within about 5% of those of PySCF with all electrons, though each metal had only two or three gases. No larger cell was tried, and no second code has repeated a film. Against hydroxyls' measured O 1s shifts in eight crystalline hydroxides and oxyhydroxides, r²SCAN's were 14% (0.16 eV) off on average, mostly too small, which passes our bar of 25%. LAK's and HSE06's were 12% off. In amorphous InGaZnO₄, ZnGa₂O₄ and ZnAl₂O₄, seven separations of O 1s from a metal's line, less the same in that metal's own oxide, were 92% (0.23 eV) off in r²SCAN, which misses that bar, though the sources themselves scatter by 0.1 to 0.3 eV. The shifts of metal–metal bonds in GaSe and InSe had the right sign and were 33% too small, but are too few for a test. No shift at a vacancy or a hydride was checked."], "members": [{"member": "cell 1, site 132, Ga 18 (3 O and 1 H)", "note": "Its form is shallow in r²SCAN, and may ionise in a larger cell. Its form leaves a lasting rearrangement of the film. Its form lies over another that a wider search found at its site. Its form is of a sort that in HSE06 is almost never as stable as charge +1, except in Ga-rich films with no In.", "r²SCAN": -0.27, "LAK": -0.29, "HSE06": -0.34}, {"member": "cell 1, site 81, Ga 21 (3 O and 1 H)", "note": "Its form is shallow in r²SCAN, and may ionise in a larger cell. Its form lies over another that a wider search found at its site. Its form is of a sort that in HSE06 is almost never as stable as charge +1, except in Ga-rich films with no In.", "r²SCAN": -0.17, "HSE06": -0.18}, {"note": "Its form is shallow in r²SCAN, and may ionise in a larger cell. Its form leaves a lasting rearrangement of the film. Its form is of a sort that in HSE06 is almost never as stable as charge +1, except in Ga-rich films with no In.", "LAK": -0.25, "HSE06": -0.29}, {"note": "Its form is shallow in r²SCAN, and may ionise in a larger cell. Its form is of a sort that in HSE06 is almost never as stable as charge +1, except in Ga-rich films with no In.", "r²SCAN": -0.2, "LAK": -0.2, "HSE06": -0.22}, {"member": "cell 4, site 85, Ga 20 (3 O and 1 H)", "note": "Its form is shallow in r²SCAN, and may ionise in a larger cell. Its form leaves a lasting rearrangement of the film. Its form lies over another that a wider search found at its site. Its form is of a sort that in HSE06 is almost never as stable as charge +1, except in Ga-rich films with no In.", "r²SCAN": 0.35, "LAK": 0.33, "HSE06": 0.39}, {"member": "cell 5, site 118, Ga 22 (3 O and 1 H)", "note": "Its form is shallow in r²SCAN, and may ionise in a larger cell. Its form lies over another that a wider search found at its site. Its form is of a sort that in HSE06 is almost never as stable as charge +1, except in Ga-rich films with no In.", "LAK": -0.17, "HSE06": -0.22}, {"member": "cell 5, site 159, Ga 27 (3 O and 1 H)", "note": "Its form lies over another that a wider search found at its site. Its form is of a sort that in HSE06 is almost never as stable as charge +1, except in Ga-rich films with no In.", "LAK": 0.1, "HSE06": 0.08}, {"member": "cell 6, site 156, Ga 19 (3 O and 1 H)", "note": "Its form is shallow in r²SCAN, and may ionise in a larger cell. Its form lies over another that a wider search found at its site. Its form is of a sort that in HSE06 is almost never as stable as charge +1, except in Ga-rich films with no In.", "r²SCAN": -0.18, "LAK": -0.2, "HSE06": -0.18}, {"member": "cell 7, site 139, Ga 34 (3 O and 1 H)", "note": "Its form lies over another that a wider search found at its site. Its form is of a sort that in HSE06 is almost never as stable as charge +1, except in Ga-rich films with no In.", "LAK": 0.39, "HSE06": 0.4}, {"member": "cell 8, site 79, Ga 20 (4 O and 1 H)", "note": "Its form leaves a lasting rearrangement of the film. Its form is of a sort that in HSE06 is almost never as stable as charge +1, except in Ga-rich films with no In.", "LAK": -0.13}]}, {"quantity": "the Ga 2p shift of the nearest metal to an H on metal at charge +1, with the hole, in eV", "methods_and_checks": ["Plane-wave PAW DFT in VASP 6.6.1, with the potentials In_d, Ga_d_GW, Zn, O and H, at 450 eV, in a periodic amorphous cell of about 72 metal atoms, made self-consistent at the one k-point (¼, ¼, ¼). Each run begins with a rough one in PBEsol, which in a charged cell gives a BRMIX warning, as it starts from neutral atoms. Every run is a single point at a structure that r²SCAN relaxed in our DFT code, in a cell that a learned potential had quenched. A defect's structure is a minimum from a search about one site. It needn't be the lowest there, nor its charge the stable one. The cell has one defect for about 100 O, and a uniform background cancels any charge. Its O are matched to the perfect film's by the least movement, which also names any vacant site, and a distance from the defect is from the nearest of that site and its H. r²SCAN and LAK are meta-GGAs, and HSE06 is a screened hybrid. A shift is a core electron's binding energy, as XPS sees it, less its element's mean in the perfect cell. An initial-state shift has no hole, and is that of the depth of r²SCAN's 1s level, for the metals too. A shift with the hole comes from the cost in total energy of taking an electron from one atom's O 1s, In 3d, Ga 2p or Zn 2p shell and out of the cell, while the valence electrons relax, without spin, and the atoms and the other core electrons are held. That cost less the 1s level's depth is set against its mean over eight O, or two atoms of that metal, drawn at random from the perfect cell, and the difference is added to the initial-state shift. A defect's cell is aligned with the perfect one on the levels of the half of the atoms that lie furthest from the defect. The atoms described are any hydroxyl's O, the nearest metal to any H on metal and, where electrons are trapped, the nearby metal or pair of metals whose spheres gain most s electrons in r²SCAN. Beside an H, those must also match the metals that hold the electrons in our DFT code. If that leaves no O or no metal, the most changed one is added, which is that within 4 Å whose 1s level the defect moves most, up or down. In, Ga and Zn count as bonded to O within 2.65, 2.35 and 2.5 Å, and to H within 2.45, 2.2 and 2.25, and H to O within 1.3. An initial-state shift can have the wrong sign beside a defect: in our first 450 or so defects, r²SCAN's hole added 0.4 to 1.0 eV at a hydroxyl, and took 0.3 to 1.0 eV from a metal with trapped electrons, 0.2 ± 0.1 from a hydride's metal and 0.1 ± 0.2 from an O beside a vacancy. Beside a charged defect that was alone, with no free carriers, the shifts would be roughly 0.2 eV higher for each positive charge and lower for each negative one, which can be 100% of them, and that isn't added. The few drawn atoms leave the zero of the shifts with a hole unsure by about 0.04 eV, or 8% of a shift of 0.5 eV. In five defects' cells, a cutoff of 600 eV or four k-points moved r²SCAN's shifts by at most 0.01 eV, or 2% of their mean size. Between gases, such shifts were within about 5% of those of PySCF with all electrons, though each metal had only two or three gases. No larger cell was tried, and no second code has repeated a film. Against hydroxyls' measured O 1s shifts in eight crystalline hydroxides and oxyhydroxides, r²SCAN's were 14% (0.16 eV) off on average, mostly too small, which passes our bar of 25%. LAK's and HSE06's were 12% off. In amorphous InGaZnO₄, ZnGa₂O₄ and ZnAl₂O₄, seven separations of O 1s from a metal's line, less the same in that metal's own oxide, were 92% (0.23 eV) off in r²SCAN, which misses that bar, though the sources themselves scatter by 0.1 to 0.3 eV. The shifts of metal–metal bonds in GaSe and InSe had the right sign and were 33% too small, but are too few for a test. No shift at a vacancy or a hydride was checked."], "members": [{"member": "cell 1, site 132, Ga 18 (3 O and 1 H)", "r²SCAN": 0.18, "LAK": 0.17, "HSE06": 0.18}, {"note": "Its form lies over another that a wider search found at its site.", "r²SCAN": 0.02, "LAK": 0.03, "HSE06": 0.02}, {"member": "cell 4, site 85, Ga 20 (3 O and 1 H)"}, {"member": "cell 5, site 118, Ga 22 (3 O and 1 H)", "r²SCAN": 0.27, "LAK": 0.27}, {"member": "cell 5, site 159, Ga 27 (3 O and 1 H)", "r²SCAN": 0.48, "LAK": 0.47, "HSE06": 0.51}, {"member": "cell 6, site 156, Ga 35 (3 O and 1 H)", "note": "Its form leaves a lasting rearrangement of the film.", "r²SCAN": 0.6, "LAK": 0.6, "HSE06": 0.66}, {"member": "cell 7, site 108, Ga 35 (3 O and 1 H)", "r²SCAN": 0.35, "HSE06": 0.38}, {"member": "cell 8, site 130, Ga 29 (3 O and 1 H)", "r²SCAN": 0.2, "LAK": 0.2, "HSE06": 0.22}, {"member": "cell 8, site 79, Ga 31 (3 O and 1 H)", "note": "Its form leaves a lasting rearrangement of the film.", "LAK": 0.22, "HSE06": 0.27}]}, {"quantity": "the Ga 2p shift of a metal with a share of the trapped electrons at charge −1 (with two electrons trapped on metals), with the hole, in eV", "methods_and_checks": ["Plane-wave PAW DFT in VASP 6.6.1, with the potentials In_d, Ga_d_GW, Zn, O and H, at 450 eV, in a periodic amorphous cell of about 72 metal atoms, made self-consistent at the one k-point (¼, ¼, ¼). Each run begins with a rough one in PBEsol, which in a charged cell gives a BRMIX warning, as it starts from neutral atoms. Every run is a single point at a structure that r²SCAN relaxed in our DFT code, in a cell that a learned potential had quenched. A defect's structure is a minimum from a search about one site. It needn't be the lowest there, nor its charge the stable one. The cell has one defect for about 100 O, and a uniform background cancels any charge. Its O are matched to the perfect film's by the least movement, which also names any vacant site, and a distance from the defect is from the nearest of that site and its H. r²SCAN and LAK are meta-GGAs, and HSE06 is a screened hybrid. A shift is a core electron's binding energy, as XPS sees it, less its element's mean in the perfect cell. An initial-state shift has no hole, and is that of the depth of r²SCAN's 1s level, for the metals too. A shift with the hole comes from the cost in total energy of taking an electron from one atom's O 1s, In 3d, Ga 2p or Zn 2p shell and out of the cell, while the valence electrons relax, without spin, and the atoms and the other core electrons are held. That cost less the 1s level's depth is set against its mean over eight O, or two atoms of that metal, drawn at random from the perfect cell, and the difference is added to the initial-state shift. A defect's cell is aligned with the perfect one on the levels of the half of the atoms that lie furthest from the defect. The atoms described are any hydroxyl's O, the nearest metal to any H on metal and, where electrons are trapped, the nearby metal or pair of metals whose spheres gain most s electrons in r²SCAN. Beside an H, those must also match the metals that hold the electrons in our DFT code. If that leaves no O or no metal, the most changed one is added, which is that within 4 Å whose 1s level the defect moves most, up or down. In, Ga and Zn count as bonded to O within 2.65, 2.35 and 2.5 Å, and to H within 2.45, 2.2 and 2.25, and H to O within 1.3. An initial-state shift can have the wrong sign beside a defect: in our first 450 or so defects, r²SCAN's hole added 0.4 to 1.0 eV at a hydroxyl, and took 0.3 to 1.0 eV from a metal with trapped electrons, 0.2 ± 0.1 from a hydride's metal and 0.1 ± 0.2 from an O beside a vacancy. Beside a charged defect that was alone, with no free carriers, the shifts would be roughly 0.2 eV higher for each positive charge and lower for each negative one, which can be 100% of them, and that isn't added. The few drawn atoms leave the zero of the shifts with a hole unsure by about 0.04 eV, or 8% of a shift of 0.5 eV. In five defects' cells, a cutoff of 600 eV or four k-points moved r²SCAN's shifts by at most 0.01 eV, or 2% of their mean size. Between gases, such shifts were within about 5% of those of PySCF with all electrons, though each metal had only two or three gases. No larger cell was tried, and no second code has repeated a film. Against hydroxyls' measured O 1s shifts in eight crystalline hydroxides and oxyhydroxides, r²SCAN's were 14% (0.16 eV) off on average, mostly too small, which passes our bar of 25%. LAK's and HSE06's were 12% off. In amorphous InGaZnO₄, ZnGa₂O₄ and ZnAl₂O₄, seven separations of O 1s from a metal's line, less the same in that metal's own oxide, were 92% (0.23 eV) off in r²SCAN, which misses that bar, though the sources themselves scatter by 0.1 to 0.3 eV. The shifts of metal–metal bonds in GaSe and InSe had the right sign and were 33% too small, but are too few for a test. No shift at a vacancy or a hydride was checked."], "members": [{"member": "cell 1, site 132, Ga 22 (3 O)", "note": "Its form is shallow in r²SCAN, and may ionise in a larger cell. Its form leaves a lasting rearrangement of the film. Its form lies over another that a wider search found at its site. Its form is of a sort that in HSE06 is almost never as stable as charge +1, except in Ga-rich films with no In.", "r²SCAN": -1.03, "LAK": -1.07, "HSE06": -1.22}, {"member": "cell 1, site 132, from a later search, Ga 18 (3 O)", "note": "Its form is of a sort that in HSE06 is almost never as stable as charge +1, except in Ga-rich films with no In.", "r²SCAN": -0.62, "LAK": -0.65, "HSE06": -0.66}, {"member": "cell 1, site 132, from a later search, Ga 22 (3 O)", "note": "Its form is of a sort that in HSE06 is almost never as stable as charge +1, except in Ga-rich films with no In.", "LAK": -0.23, "HSE06": -0.25}, {"member": "cell 1, site 81, Ga 29 (3 O)", "note": "Its form is shallow in r²SCAN, and may ionise in a larger cell. Its form lies over another that a wider search found at its site. Its form is of a sort that in HSE06 is almost never as stable as charge +1, except in Ga-rich films with no In.", "r²SCAN": -0.73, "LAK": -0.78, "HSE06": -0.8}, {"member": "cell 5, site 159, from a later search, Ga 21 (3 O)", "note": "Its form is of a sort that in HSE06 is almost never as stable as charge +1, except in Ga-rich films with no In.", "r²SCAN": -0.76, "HSE06": -0.85}, {"member": "cell 5, site 159, from a later search, Ga 27 (3 O)", "note": "Its form is of a sort that in HSE06 is almost never as stable as charge +1, except in Ga-rich films with no In.", "r²SCAN": -0.48, "LAK": -0.5, "HSE06": -0.54}, {"member": "cell 5, site 81, Ga 18 (3 O)", "note": "Its form is of a sort that in HSE06 is almost never as stable as charge +1, except in Ga-rich films with no In.", "r²SCAN": -0.15, "LAK": -0.15}, {"member": "cell 7, site 108, Ga 35 (3 O)", "note": "Its form is shallow in r²SCAN, and may ionise in a larger cell. Its form lies over another that a wider search found at its site. Its form is of a sort that in HSE06 is almost never as stable as charge +1, except in Ga-rich films with no In.", "r²SCAN": -0.85, "LAK": -0.84}, {"member": "cell 7, site 139, Ga 28 (3 O)", "note": "Its form lies over another that a wider search found at its site. Its form is of a sort that in HSE06 is almost never as stable as charge +1, except in Ga-rich films with no In.", "r²SCAN": -0.73, "LAK": -0.76, "HSE06": -0.8}, {"member": "cell 7, site 139, from a later search, Ga 34 (3 O)", "note": "Its form is shallow in r²SCAN, and may ionise in a larger cell. Its form is of a sort that in HSE06 is almost never as stable as charge +1, except in Ga-rich films with no In.", "r²SCAN": -0.67, "LAK": -0.66, "HSE06": -0.71}, {"member": "cell 8, site 130, Ga 29 (3 O)", "note": "Its form is of a sort that in HSE06 is almost never as stable as charge +1, except in Ga-rich films with no In.", "r²SCAN": -0.57, "LAK": -0.62, "HSE06": -0.59}, {"member": "cell 8, site 79, Ga 31 (3 O)", "note": "Its form leaves a lasting rearrangement of the film. Its form is of a sort that in HSE06 is almost never as stable as charge +1, except in Ga-rich films with no In.", "r²SCAN": -0.55, "LAK": -0.58, "HSE06": -0.59}]}, {"quantity": "the O 1s shift of the most changed O within 4 Å at charge +1, with the hole, in eV", "methods_and_checks": ["Plane-wave PAW DFT in VASP 6.6.1, with the potentials In_d, Ga_d_GW, Zn, O and H, at 450 eV, in a periodic amorphous cell of about 72 metal atoms, made self-consistent at the one k-point (¼, ¼, ¼). Each run begins with a rough one in PBEsol, which in a charged cell gives a BRMIX warning, as it starts from neutral atoms. Every run is a single point at a structure that r²SCAN relaxed in our DFT code, in a cell that a learned potential had quenched. A defect's structure is a minimum from a search about one site. It needn't be the lowest there, nor its charge the stable one. The cell has one defect for about 100 O, and a uniform background cancels any charge. Its O are matched to the perfect film's by the least movement, which also names any vacant site, and a distance from the defect is from the nearest of that site and its H. r²SCAN and LAK are meta-GGAs, and HSE06 is a screened hybrid. A shift is a core electron's binding energy, as XPS sees it, less its element's mean in the perfect cell. An initial-state shift has no hole, and is that of the depth of r²SCAN's 1s level, for the metals too. A shift with the hole comes from the cost in total energy of taking an electron from one atom's O 1s, In 3d, Ga 2p or Zn 2p shell and out of the cell, while the valence electrons relax, without spin, and the atoms and the other core electrons are held. That cost less the 1s level's depth is set against its mean over eight O, or two atoms of that metal, drawn at random from the perfect cell, and the difference is added to the initial-state shift. A defect's cell is aligned with the perfect one on the levels of the half of the atoms that lie furthest from the defect. The atoms described are any hydroxyl's O, the nearest metal to any H on metal and, where electrons are trapped, the nearby metal or pair of metals whose spheres gain most s electrons in r²SCAN. Beside an H, those must also match the metals that hold the electrons in our DFT code. If that leaves no O or no metal, the most changed one is added, which is that within 4 Å whose 1s level the defect moves most, up or down. In, Ga and Zn count as bonded to O within 2.65, 2.35 and 2.5 Å, and to H within 2.45, 2.2 and 2.25, and H to O within 1.3. An initial-state shift can have the wrong sign beside a defect: in our first 450 or so defects, r²SCAN's hole added 0.4 to 1.0 eV at a hydroxyl, and took 0.3 to 1.0 eV from a metal with trapped electrons, 0.2 ± 0.1 from a hydride's metal and 0.1 ± 0.2 from an O beside a vacancy. Beside a charged defect that was alone, with no free carriers, the shifts would be roughly 0.2 eV higher for each positive charge and lower for each negative one, which can be 100% of them, and that isn't added. The few drawn atoms leave the zero of the shifts with a hole unsure by about 0.04 eV, or 8% of a shift of 0.5 eV. In five defects' cells, a cutoff of 600 eV or four k-points moved r²SCAN's shifts by at most 0.01 eV, or 2% of their mean size. Between gases, such shifts were within about 5% of those of PySCF with all electrons, though each metal had only two or three gases. No larger cell was tried, and no second code has repeated a film. Against hydroxyls' measured O 1s shifts in eight crystalline hydroxides and oxyhydroxides, r²SCAN's were 14% (0.16 eV) off on average, mostly too small, which passes our bar of 25%. LAK's and HSE06's were 12% off. In amorphous InGaZnO₄, ZnGa₂O₄ and ZnAl₂O₄, seven separations of O 1s from a metal's line, less the same in that metal's own oxide, were 92% (0.23 eV) off in r²SCAN, which misses that bar, though the sources themselves scatter by 0.1 to 0.3 eV. The shifts of metal–metal bonds in GaSe and InSe had the right sign and were 33% too small, but are too few for a test. No shift at a vacancy or a hydride was checked."], "members": [{"member": "cell 1, site 132, O 101 (InGaZn2)", "r²SCAN": 0.35, "LAK": 0.36, "HSE06": 0.39}, {"member": "cell 1, site 73, O 122 (InGaZn2)", "r²SCAN": 0.03, "LAK": 0.07, "HSE06": 0.06}, {"member": "cell 1, site 81, O 92 (InGa2)", "r²SCAN": 0.23, "LAK": 0.27}, {"note": "Its form lies over another that a wider search found at its site."}, {"member": "cell 2, site 126, O 94 (In2Zn2)", "note": "Its form leaves a lasting rearrangement of the film.", "r²SCAN": 0.27, "LAK": 0.27, "HSE06": 0.3}, {"note": "Its form lies over another that a wider search found at its site."}, {"member": "cell 3, site 109, O 157 (In3Zn)", "r²SCAN": 0.4, "HSE06": 0.44}, {"note": "Its form lies over another that a wider search found at its site."}, {"member": "cell 3, site 122, O 154 (InGaZn2)", "note": "Its form leaves a lasting rearrangement of the film.", "r²SCAN": -0.03, "LAK": -0.02, "HSE06": -0.02}, {"r²SCAN": 0.47, "LAK": 0.46, "HSE06": 0.48}, {"member": "cell 4, site 136, O 118 (GaZn2)", "note": "Its form leaves a lasting rearrangement of the film.", "r²SCAN": 0.27}, {"member": "cell 4, site 85, O 141 (GaZn2)", "r²SCAN": -0.13, "LAK": -0.13}, {"member": "cell 5, site 118, O 89 (InGaZn2)", "r²SCAN": 0.78, "LAK": 0.79}, {"member": "cell 5, site 159, O 119 (GaZn2)", "LAK": 0.14, "HSE06": 0.12}, {"r²SCAN": 0.53, "LAK": 0.57, "HSE06": 0.59}, {"member": "cell 6, site 116, O 82 (Zn4)", "r²SCAN": 0.53, "LAK": 0.56, "HSE06": 0.54}, {"member": "cell 6, site 122, O 80 (InGaZn2)", "note": "Its form lies over another that a wider search found at its site.", "r²SCAN": 0.75, "LAK": 0.76, "HSE06": 0.8}, {"note": "Its form leaves a lasting rearrangement of the film.", "LAK": 0.45, "HSE06": 0.46}, {"member": "cell 7, site 108, O 85 (InZn3)", "LAK": 0.71, "HSE06": 0.75}, {"member": "cell 7, site 125, O 112 (InZn2)", "r²SCAN": -0.19, "LAK": -0.2, "HSE06": -0.2}, {"member": "cell 7, site 139, O 95 (InGa2)", "r²SCAN": 0.88}, {"member": "cell 8, site 130, O 99 (In2Zn2)", "r²SCAN": -0.5, "LAK": -0.51, "HSE06": -0.5}, {"member": "cell 8, site 133, O 102 (GaZn3)", "r²SCAN": 0.97, "LAK": 0.97, "HSE06": 0.99}, {"member": "cell 8, site 79, O 131 (GaZn3)", "note": "Its form leaves a lasting rearrangement of the film.", "r²SCAN": 1.15, "LAK": 1.16, "HSE06": 1.18}]}, {"quantity": "the O 1s shift of the most changed O within 4 Å at charge −1 (with two electrons trapped on metals), with the hole, in eV", "methods_and_checks": ["Plane-wave PAW DFT in VASP 6.6.1, with the potentials In_d, Ga_d_GW, Zn, O and H, at 450 eV, in a periodic amorphous cell of about 72 metal atoms, made self-consistent at the one k-point (¼, ¼, ¼). Each run begins with a rough one in PBEsol, which in a charged cell gives a BRMIX warning, as it starts from neutral atoms. Every run is a single point at a structure that r²SCAN relaxed in our DFT code, in a cell that a learned potential had quenched. A defect's structure is a minimum from a search about one site. It needn't be the lowest there, nor its charge the stable one. The cell has one defect for about 100 O, and a uniform background cancels any charge. Its O are matched to the perfect film's by the least movement, which also names any vacant site, and a distance from the defect is from the nearest of that site and its H. r²SCAN and LAK are meta-GGAs, and HSE06 is a screened hybrid. A shift is a core electron's binding energy, as XPS sees it, less its element's mean in the perfect cell. An initial-state shift has no hole, and is that of the depth of r²SCAN's 1s level, for the metals too. A shift with the hole comes from the cost in total energy of taking an electron from one atom's O 1s, In 3d, Ga 2p or Zn 2p shell and out of the cell, while the valence electrons relax, without spin, and the atoms and the other core electrons are held. That cost less the 1s level's depth is set against its mean over eight O, or two atoms of that metal, drawn at random from the perfect cell, and the difference is added to the initial-state shift. A defect's cell is aligned with the perfect one on the levels of the half of the atoms that lie furthest from the defect. The atoms described are any hydroxyl's O, the nearest metal to any H on metal and, where electrons are trapped, the nearby metal or pair of metals whose spheres gain most s electrons in r²SCAN. Beside an H, those must also match the metals that hold the electrons in our DFT code. If that leaves no O or no metal, the most changed one is added, which is that within 4 Å whose 1s level the defect moves most, up or down. In, Ga and Zn count as bonded to O within 2.65, 2.35 and 2.5 Å, and to H within 2.45, 2.2 and 2.25, and H to O within 1.3. An initial-state shift can have the wrong sign beside a defect: in our first 450 or so defects, r²SCAN's hole added 0.4 to 1.0 eV at a hydroxyl, and took 0.3 to 1.0 eV from a metal with trapped electrons, 0.2 ± 0.1 from a hydride's metal and 0.1 ± 0.2 from an O beside a vacancy. Beside a charged defect that was alone, with no free carriers, the shifts would be roughly 0.2 eV higher for each positive charge and lower for each negative one, which can be 100% of them, and that isn't added. The few drawn atoms leave the zero of the shifts with a hole unsure by about 0.04 eV, or 8% of a shift of 0.5 eV. In five defects' cells, a cutoff of 600 eV or four k-points moved r²SCAN's shifts by at most 0.01 eV, or 2% of their mean size. Between gases, such shifts were within about 5% of those of PySCF with all electrons, though each metal had only two or three gases. No larger cell was tried, and no second code has repeated a film. Against hydroxyls' measured O 1s shifts in eight crystalline hydroxides and oxyhydroxides, r²SCAN's were 14% (0.16 eV) off on average, mostly too small, which passes our bar of 25%. LAK's and HSE06's were 12% off. In amorphous InGaZnO₄, ZnGa₂O₄ and ZnAl₂O₄, seven separations of O 1s from a metal's line, less the same in that metal's own oxide, were 92% (0.23 eV) off in r²SCAN, which misses that bar, though the sources themselves scatter by 0.1 to 0.3 eV. The shifts of metal–metal bonds in GaSe and InSe had the right sign and were 33% too small, but are too few for a test. No shift at a vacancy or a hydride was checked."], "members": [{"member": "cell 1, site 132, O 158 (Zn3)", "note": "Its form is shallow in r²SCAN, and may ionise in a larger cell. Its form leaves a lasting rearrangement of the film. Its form lies over another that a wider search found at its site. Its form is of a sort that in HSE06 is almost never as stable as charge +1, except in Ga-rich films with no In.", "LAK": -0.84, "HSE06": -0.86}, {"member": "cell 1, site 132, from a later search, O 74 (InZn3)", "note": "Its form is of a sort that in HSE06 is almost never as stable as charge +1, except in Ga-rich films with no In.", "r²SCAN": -0.98, "LAK": -1.02, "HSE06": -1.03}, {"member": "cell 1, site 73, O 83 (InGaZn2)", "note": "Its form is of a sort that in HSE06 is almost never as stable as charge +1, except in Ga-rich films with no In.", "r²SCAN": 0.36, "LAK": 0.39, "HSE06": 0.4}, {"member": "cell 1, site 81, O 116 (Zn3)", "note": "Its form is shallow in r²SCAN, and may ionise in a larger cell. Its form lies over another that a wider search found at its site. Its form is of a sort that in HSE06 is almost never as stable as charge +1, except in Ga-rich films with no In.", "r²SCAN": -1.36, "LAK": -1.41, "HSE06": -1.46}, {"note": "Its form is shallow in r²SCAN, and may ionise in a larger cell. Its form leaves a lasting rearrangement of the film. Its form lies over another that a wider search found at its site. Its form is of a sort that in HSE06 is almost never as stable as charge +1, except in Ga-rich films with no In.", "r²SCAN": -0.36}, {"note": "Its form is shallow in r²SCAN, and may ionise in a larger cell. Its form leaves a lasting rearrangement of the film. Its form is of a sort that in HSE06 is almost never as stable as charge +1, except in Ga-rich films with no In.", "r²SCAN": 0.18, "LAK": 0.17}, {"member": "cell 2, site 126, O 96 (InZn2)", "note": "Its form leaves a lasting rearrangement of the film. Its form is of a sort that in HSE06 is almost never as stable as charge +1, except in Ga-rich films with no In.", "r²SCAN": -0.98, "LAK": -1.04, "HSE06": -1.05}, {"note": "Its form is shallow in r²SCAN, and may ionise in a larger cell. Its form is of a sort that in HSE06 is almost never as stable as charge +1, except in Ga-rich films with no In.", "r²SCAN": 0.68, "LAK": 0.68, "HSE06": 0.7}, {"member": "cell 3, site 109, O 110 (InZn3)", "note": "Its form is shallow in r²SCAN, and may ionise in a larger cell. Its form leaves a lasting rearrangement of the film. Its form lies over another that a wider search found at its site. Its form is of a sort that in HSE06 is almost never as stable as charge +1, except in Ga-rich films with no In."}, {"note": "Its form is shallow in r²SCAN, and may ionise in a larger cell. Its form is of a sort that in HSE06 is almost never as stable as charge +1, except in Ga-rich films with no In.", "r²SCAN": -0.09, "LAK": -0.1, "HSE06": -0.09}, {"member": "cell 3, site 122, O 81 (In2Ga)", "note": "Its form leaves a lasting rearrangement of the film. Its form lies over another that a wider search found at its site. Its form is of a sort that in HSE06 is almost never as stable as charge +1, except in Ga-rich films with no In.", "r²SCAN": -0.46, "LAK": -0.45, "HSE06": -0.45}, {"note": "Its form is shallow in r²SCAN, and may ionise in a larger cell. Its form leaves a lasting rearrangement of the film. Its form is of a sort that in HSE06 is almost never as stable as charge +1, except in Ga-rich films with no In.", "r²SCAN": 0.45, "LAK": 0.46, "HSE06": 0.47}, {"member": "cell 4, site 136, O 160 (InZn2)", "note": "Its form leaves a lasting rearrangement of the film. Its form lies over another that a wider search found at its site. Its form is of a sort that in HSE06 is almost never as stable as charge +1, except in Ga-rich films with no In.", "r²SCAN": -0.91, "LAK": -0.92, "HSE06": -0.95}, {"member": "cell 4, site 136, from a later search, O 118 (InGaZn2)", "note": "Its form is of a sort that in HSE06 is almost never as stable as charge +1, except in Ga-rich films with no In.", "r²SCAN": -0.22, "HSE06": -0.21}, {"member": "cell 4, site 85, O 141 (GaZn2)", "note": "Its form is shallow in r²SCAN, and may ionise in a larger cell. Its form leaves a lasting rearrangement of the film. Its form lies over another that a wider search found at its site. Its form is of a sort that in HSE06 is almost never as stable as charge +1, except in Ga-rich films with no In.", "r²SCAN": -0.06, "LAK": -0.06, "HSE06": -0.08}, {"member": "cell 5, site 118, O 145 (In2GaZn)", "note": "Its form is shallow in r²SCAN, and may ionise in a larger cell. Its form lies over another that a wider search found at its site. Its form is of a sort that in HSE06 is almost never as stable as charge +1, except in Ga-rich films with no In.", "r²SCAN": -0.51, "LAK": -0.52, "HSE06": -0.52}, {"member": "cell 5, site 159, O 80 (GaZn2)", "note": "Its form lies over another that a wider search found at its site. Its form is of a sort that in HSE06 is almost never as stable as charge +1, except in Ga-rich films with no In.", "r²SCAN": 0.03, "LAK": 0.02, "HSE06": 0.01}, {"member": "cell 5, site 159, from a later search, O 98 (Zn4)", "note": "Its form is of a sort that in HSE06 is almost never as stable as charge +1, except in Ga-rich films with no In.", "r²SCAN": -0.75, "LAK": -0.79, "HSE06": -0.82}, {"note": "Its form is of a sort that in HSE06 is almost never as stable as charge +1, except in Ga-rich films with no In.", "r²SCAN": -0.89, "LAK": -0.92, "HSE06": -0.92}, {"member": "cell 6, site 116, O 86 (InGaZn2)", "note": "Its form is shallow in r²SCAN, and may ionise in a larger cell. Its form is of a sort that in HSE06 is almost never as stable as charge +1, except in Ga-rich films with no In.", "r²SCAN": 0.29}, {"member": "cell 6, site 122, O 103 (Zn3)", "note": "Its form is shallow in r²SCAN, and may ionise in a larger cell. Its form lies over another that a wider search found at its site. Its form is of a sort that in HSE06 is almost never as stable as charge +1, except in Ga-rich films with no In.", "r²SCAN": -1.05, "LAK": -1.09, "HSE06": -1.15}, {"member": "cell 6, site 156, O 108 (Ga3)", "note": "Its form is shallow in r²SCAN, and may ionise in a larger cell. Its form lies over another that a wider search found at its site. Its form is of a sort that in HSE06 is almost never as stable as charge +1, except in Ga-rich films with no In.", "r²SCAN": 0.4, "LAK": 0.45}, {"member": "cell 7, site 108, O 90 (Ga2Zn)", "note": "Its form is shallow in r²SCAN, and may ionise in a larger cell. Its form lies over another that a wider search found at its site. Its form is of a sort that in HSE06 is almost never as stable as charge +1, except in Ga-rich films with no In.", "r²SCAN": -0.21, "LAK": -0.19, "HSE06": -0.25}, {"member": "cell 7, site 125, O 109 (Zn3)", "note": "Its form is of a sort that in HSE06 is almost never as stable as charge +1, except in Ga-rich films with no In.", "r²SCAN": -1.07, "LAK": -1.1, "HSE06": -1.17}, {"member": "cell 7, site 139, O 131 (InZn3)", "note": "Its form lies over another that a wider search found at its site. Its form is of a sort that in HSE06 is almost never as stable as charge +1, except in Ga-rich films with no In.", "LAK": -0.44, "HSE06": -0.45}, {"member": "cell 7, site 139, from a later search, O 98 (InGaZn)", "note": "Its form is shallow in r²SCAN, and may ionise in a larger cell. Its form is of a sort that in HSE06 is almost never as stable as charge +1, except in Ga-rich films with no In.", "r²SCAN": -0.75, "LAK": -0.76, "HSE06": -0.78}, {"member": "cell 8, site 130, O 144 (InGaZn)", "note": "Its form is of a sort that in HSE06 is almost never as stable as charge +1, except in Ga-rich films with no In.", "r²SCAN": -0.27}, {"member": "cell 8, site 133, O 102 (GaZn3)", "note": "Its form is of a sort that in HSE06 is almost never as stable as charge +1, except in Ga-rich films with no In.", "r²SCAN": 0.91, "LAK": 0.9}, {"member": "cell 8, site 79, O 84 (InGa2)", "note": "Its form leaves a lasting rearrangement of the film. Its form is of a sort that in HSE06 is almost never as stable as charge +1, except in Ga-rich films with no In.", "r²SCAN": -0.04, "LAK": 0.0, "HSE06": -0.03}]}, {"quantity": "the Zn 2p shift of the nearest metal to an H on metal at charge −1 (with two electrons trapped on metals), with the hole, in eV", "methods_and_checks": ["Plane-wave PAW DFT in VASP 6.6.1, with the potentials In_d, Ga_d_GW, Zn, O and H, at 450 eV, in a periodic amorphous cell of about 72 metal atoms, made self-consistent at the one k-point (¼, ¼, ¼). Each run begins with a rough one in PBEsol, which in a charged cell gives a BRMIX warning, as it starts from neutral atoms. Every run is a single point at a structure that r²SCAN relaxed in our DFT code, in a cell that a learned potential had quenched. A defect's structure is a minimum from a search about one site. It needn't be the lowest there, nor its charge the stable one. The cell has one defect for about 100 O, and a uniform background cancels any charge. Its O are matched to the perfect film's by the least movement, which also names any vacant site, and a distance from the defect is from the nearest of that site and its H. r²SCAN and LAK are meta-GGAs, and HSE06 is a screened hybrid. A shift is a core electron's binding energy, as XPS sees it, less its element's mean in the perfect cell. An initial-state shift has no hole, and is that of the depth of r²SCAN's 1s level, for the metals too. A shift with the hole comes from the cost in total energy of taking an electron from one atom's O 1s, In 3d, Ga 2p or Zn 2p shell and out of the cell, while the valence electrons relax, without spin, and the atoms and the other core electrons are held. That cost less the 1s level's depth is set against its mean over eight O, or two atoms of that metal, drawn at random from the perfect cell, and the difference is added to the initial-state shift. A defect's cell is aligned with the perfect one on the levels of the half of the atoms that lie furthest from the defect. The atoms described are any hydroxyl's O, the nearest metal to any H on metal and, where electrons are trapped, the nearby metal or pair of metals whose spheres gain most s electrons in r²SCAN. Beside an H, those must also match the metals that hold the electrons in our DFT code. If that leaves no O or no metal, the most changed one is added, which is that within 4 Å whose 1s level the defect moves most, up or down. In, Ga and Zn count as bonded to O within 2.65, 2.35 and 2.5 Å, and to H within 2.45, 2.2 and 2.25, and H to O within 1.3. An initial-state shift can have the wrong sign beside a defect: in our first 450 or so defects, r²SCAN's hole added 0.4 to 1.0 eV at a hydroxyl, and took 0.3 to 1.0 eV from a metal with trapped electrons, 0.2 ± 0.1 from a hydride's metal and 0.1 ± 0.2 from an O beside a vacancy. Beside a charged defect that was alone, with no free carriers, the shifts would be roughly 0.2 eV higher for each positive charge and lower for each negative one, which can be 100% of them, and that isn't added. The few drawn atoms leave the zero of the shifts with a hole unsure by about 0.04 eV, or 8% of a shift of 0.5 eV. In five defects' cells, a cutoff of 600 eV or four k-points moved r²SCAN's shifts by at most 0.01 eV, or 2% of their mean size. Between gases, such shifts were within about 5% of those of PySCF with all electrons, though each metal had only two or three gases. No larger cell was tried, and no second code has repeated a film. Against hydroxyls' measured O 1s shifts in eight crystalline hydroxides and oxyhydroxides, r²SCAN's were 14% (0.16 eV) off on average, mostly too small, which passes our bar of 25%. LAK's and HSE06's were 12% off. In amorphous InGaZnO₄, ZnGa₂O₄ and ZnAl₂O₄, seven separations of O 1s from a metal's line, less the same in that metal's own oxide, were 92% (0.23 eV) off in r²SCAN, which misses that bar, though the sources themselves scatter by 0.1 to 0.3 eV. The shifts of metal–metal bonds in GaSe and InSe had the right sign and were 33% too small, but are too few for a test. No shift at a vacancy or a hydride was checked."], "members": [{"member": "cell 1, site 132, from a later search, Zn 64 (3 O and 1 H)", "note": "Its form is of a sort that in HSE06 is almost never as stable as charge +1, except in Ga-rich films with no In.", "r²SCAN": -0.18, "LAK": -0.21, "HSE06": -0.23}, {"note": "Its form is shallow in r²SCAN, and may ionise in a larger cell. Its form leaves a lasting rearrangement of the film. Its form lies over another that a wider search found at its site. Its form is of a sort that in HSE06 is almost never as stable as charge +1, except in Ga-rich films with no In.", "r²SCAN": 0.48, "LAK": 0.47}, {"member": "cell 2, site 126, Zn 58 (3 O and 1 H)", "note": "Its form leaves a lasting rearrangement of the film. Its form is of a sort that in HSE06 is almost never as stable as charge +1, except in Ga-rich films with no In.", "r²SCAN": 0.3, "HSE06": 0.34}, {"member": "cell 3, site 109, Zn 63 (3 O and 1 H)", "note": "Its form is shallow in r²SCAN, and may ionise in a larger cell. Its form leaves a lasting rearrangement of the film. Its form lies over another that a wider search found at its site. Its form is of a sort that in HSE06 is almost never as stable as charge +1, except in Ga-rich films with no In.", "r²SCAN": -0.14, "LAK": -0.14}, {"note": "Its form is shallow in r²SCAN, and may ionise in a larger cell. Its form is of a sort that in HSE06 is almost never as stable as charge +1, except in Ga-rich films with no In.", "r²SCAN": -0.01, "LAK": -0.08, "HSE06": -0.06}, {"member": "cell 3, site 122, Zn 62 (3 O and 1 H)", "note": "Its form leaves a lasting rearrangement of the film. Its form lies over another that a wider search found at its site. Its form is of a sort that in HSE06 is almost never as stable as charge +1, except in Ga-rich films with no In.", "r²SCAN": -0.21, "LAK": -0.31, "HSE06": -0.23}, {"member": "cell 4, site 107, Zn 43 (3 O and 1 H)", "note": "Its form is shallow in r²SCAN, and may ionise in a larger cell. Its form leaves a lasting rearrangement of the film. Its form is of a sort that in HSE06 is almost never as stable as charge +1, except in Ga-rich films with no In.", "HSE06": 0.51}, {"member": "cell 4, site 136, Zn 59 (3 O and 1 H)", "note": "Its form leaves a lasting rearrangement of the film. Its form lies over another that a wider search found at its site. Its form is of a sort that in HSE06 is almost never as stable as charge +1, except in Ga-rich films with no In.", "r²SCAN": 0.44, "HSE06": 0.45}, {"member": "cell 4, site 136, from a later search, Zn 59 (3 O and 1 H)", "note": "Its form is of a sort that in HSE06 is almost never as stable as charge +1, except in Ga-rich films with no In.", "r²SCAN": 0.33, "LAK": 0.31, "HSE06": 0.35}, {"member": "cell 5, site 159, from a later search, Zn 63 (3 O and 1 H)", "note": "Its form is of a sort that in HSE06 is almost never as stable as charge +1, except in Ga-rich films with no In.", "r²SCAN": 0.13, "LAK": 0.1, "HSE06": 0.1}, {"member": "cell 5, site 81, Zn 38 (3 O and 1 H)", "note": "Its form is of a sort that in HSE06 is almost never as stable as charge +1, except in Ga-rich films with no In.", "r²SCAN": 0.23, "LAK": 0.17, "HSE06": 0.19}, {"member": "cell 6, site 116, Zn 65 (4 O and 1 H)", "note": "Its form is shallow in r²SCAN, and may ionise in a larger cell. Its form is of a sort that in HSE06 is almost never as stable as charge +1, except in Ga-rich films with no In.", "r²SCAN": 0.06, "LAK": 0.08, "HSE06": 0.0}, {"member": "cell 6, site 122, Zn 37 (3 O and 1 H)", "note": "Its form is shallow in r²SCAN, and may ionise in a larger cell. Its form lies over another that a wider search found at its site. Its form is of a sort that in HSE06 is almost never as stable as charge +1, except in Ga-rich films with no In.", "r²SCAN": 0.59, "LAK": 0.61, "HSE06": 0.58}, {"member": "cell 7, site 108, Zn 58 (3 O and 1 H)", "note": "Its form is shallow in r²SCAN, and may ionise in a larger cell. Its form lies over another that a wider search found at its site. Its form is of a sort that in HSE06 is almost never as stable as charge +1, except in Ga-rich films with no In.", "r²SCAN": -0.07, "HSE06": -0.09}, {"member": "cell 7, site 125, Zn 39 (3 O and 1 H)", "note": "Its form is of a sort that in HSE06 is almost never as stable as charge +1, except in Ga-rich films with no In.", "r²SCAN": -0.01, "LAK": -0.04, "HSE06": -0.01}, {"member": "cell 7, site 139, from a later search, Zn 65 (3 O and 1 H)", "note": "Its form is shallow in r²SCAN, and may ionise in a larger cell. Its form is of a sort that in HSE06 is almost never as stable as charge +1, except in Ga-rich films with no In.", "r²SCAN": -0.19}, {"member": "cell 8, site 130, Zn 60 (3 O and 1 H)", "note": "Its form is of a sort that in HSE06 is almost never as stable as charge +1, except in Ga-rich films with no In.", "r²SCAN": -0.5, "LAK": -0.61, "HSE06": -0.56}, {"member": "cell 8, site 133, Zn 65 (3 O and 1 H)", "note": "Its form is of a sort that in HSE06 is almost never as stable as charge +1, except in Ga-rich films with no In.", "r²SCAN": 0.57, "LAK": 0.51, "HSE06": 0.56}]}, {"quantity": "the In 3d shift of the nearest metal to an H on metal at charge +1, with the hole, in eV", "methods_and_checks": ["Plane-wave PAW DFT in VASP 6.6.1, with the potentials In_d, Ga_d_GW, Zn, O and H, at 450 eV, in a periodic amorphous cell of about 72 metal atoms, made self-consistent at the one k-point (¼, ¼, ¼). Each run begins with a rough one in PBEsol, which in a charged cell gives a BRMIX warning, as it starts from neutral atoms. Every run is a single point at a structure that r²SCAN relaxed in our DFT code, in a cell that a learned potential had quenched. A defect's structure is a minimum from a search about one site. It needn't be the lowest there, nor its charge the stable one. The cell has one defect for about 100 O, and a uniform background cancels any charge. Its O are matched to the perfect film's by the least movement, which also names any vacant site, and a distance from the defect is from the nearest of that site and its H. r²SCAN and LAK are meta-GGAs, and HSE06 is a screened hybrid. A shift is a core electron's binding energy, as XPS sees it, less its element's mean in the perfect cell. An initial-state shift has no hole, and is that of the depth of r²SCAN's 1s level, for the metals too. A shift with the hole comes from the cost in total energy of taking an electron from one atom's O 1s, In 3d, Ga 2p or Zn 2p shell and out of the cell, while the valence electrons relax, without spin, and the atoms and the other core electrons are held. That cost less the 1s level's depth is set against its mean over eight O, or two atoms of that metal, drawn at random from the perfect cell, and the difference is added to the initial-state shift. A defect's cell is aligned with the perfect one on the levels of the half of the atoms that lie furthest from the defect. The atoms described are any hydroxyl's O, the nearest metal to any H on metal and, where electrons are trapped, the nearby metal or pair of metals whose spheres gain most s electrons in r²SCAN. Beside an H, those must also match the metals that hold the electrons in our DFT code. If that leaves no O or no metal, the most changed one is added, which is that within 4 Å whose 1s level the defect moves most, up or down. In, Ga and Zn count as bonded to O within 2.65, 2.35 and 2.5 Å, and to H within 2.45, 2.2 and 2.25, and H to O within 1.3. An initial-state shift can have the wrong sign beside a defect: in our first 450 or so defects, r²SCAN's hole added 0.4 to 1.0 eV at a hydroxyl, and took 0.3 to 1.0 eV from a metal with trapped electrons, 0.2 ± 0.1 from a hydride's metal and 0.1 ± 0.2 from an O beside a vacancy. Beside a charged defect that was alone, with no free carriers, the shifts would be roughly 0.2 eV higher for each positive charge and lower for each negative one, which can be 100% of them, and that isn't added. The few drawn atoms leave the zero of the shifts with a hole unsure by about 0.04 eV, or 8% of a shift of 0.5 eV. In five defects' cells, a cutoff of 600 eV or four k-points moved r²SCAN's shifts by at most 0.01 eV, or 2% of their mean size. Between gases, such shifts were within about 5% of those of PySCF with all electrons, though each metal had only two or three gases. No larger cell was tried, and no second code has repeated a film. Against hydroxyls' measured O 1s shifts in eight crystalline hydroxides and oxyhydroxides, r²SCAN's were 14% (0.16 eV) off on average, mostly too small, which passes our bar of 25%. LAK's and HSE06's were 12% off. In amorphous InGaZnO₄, ZnGa₂O₄ and ZnAl₂O₄, seven separations of O 1s from a metal's line, less the same in that metal's own oxide, were 92% (0.23 eV) off in r²SCAN, which misses that bar, though the sources themselves scatter by 0.1 to 0.3 eV. The shifts of metal–metal bonds in GaSe and InSe had the right sign and were 33% too small, but are too few for a test. No shift at a vacancy or a hydride was checked."], "members": [{"member": "cell 1, site 73, In 11 (4 O and 1 H)", "r²SCAN": 0.2, "LAK": 0.21, "HSE06": 0.23}, {"member": "cell 3, site 122, In 15 (4 O and 1 H)", "note": "Its form leaves a lasting rearrangement of the film.", "r²SCAN": 0.04, "LAK": 0.01, "HSE06": 0.02}, {"member": "cell 4, site 136, In 9 (3 O and 1 H)", "note": "Its form leaves a lasting rearrangement of the film.", "r²SCAN": 0.56, "LAK": 0.51, "HSE06": 0.65}], "agreement": {"margin": 0.05, "all methods": {"on_each_member's_sign": {"agree": 2, "disagree": 0, "too_close_to_tell": 1}, "on_each_pair's_order": {"agree": 3, "disagree": 0}}, "LAK against r²SCAN": {"on_each_member's_sign": {"agree": 2, "disagree": 0, "too_close_to_tell": 1}, "on_each_pair's_order": {"agree": 3, "disagree": 0}, "mean_difference": -0.0233, "mean_absolute_difference_as_percent_of_the_mean_size": 11.3, "mean_absolute_difference_in_changes_between_members_as_percent_of_their_mean_size": 11.5}, "HSE06 against r²SCAN": {"on_each_member's_sign": {"agree": 2, "disagree": 0, "too_close_to_tell": 1}, "on_each_pair's_order": {"agree": 3, "disagree": 0}, "mean_difference": 0.0333, "mean_absolute_difference_as_percent_of_the_mean_size": 17.5, "mean_absolute_difference_in_changes_between_members_as_percent_of_their_mean_size": 21.2}}}, {"quantity": "the In 3d shift of a metal with a share of the trapped electrons at charge −1 (with two electrons trapped on metals), with the hole, in eV", "methods_and_checks": ["Plane-wave PAW DFT in VASP 6.6.1, with the potentials In_d, Ga_d_GW, Zn, O and H, at 450 eV, in a periodic amorphous cell of about 72 metal atoms, made self-consistent at the one k-point (¼, ¼, ¼). Each run begins with a rough one in PBEsol, which in a charged cell gives a BRMIX warning, as it starts from neutral atoms. Every run is a single point at a structure that r²SCAN relaxed in our DFT code, in a cell that a learned potential had quenched. A defect's structure is a minimum from a search about one site. It needn't be the lowest there, nor its charge the stable one. The cell has one defect for about 100 O, and a uniform background cancels any charge. Its O are matched to the perfect film's by the least movement, which also names any vacant site, and a distance from the defect is from the nearest of that site and its H. r²SCAN and LAK are meta-GGAs, and HSE06 is a screened hybrid. A shift is a core electron's binding energy, as XPS sees it, less its element's mean in the perfect cell. An initial-state shift has no hole, and is that of the depth of r²SCAN's 1s level, for the metals too. A shift with the hole comes from the cost in total energy of taking an electron from one atom's O 1s, In 3d, Ga 2p or Zn 2p shell and out of the cell, while the valence electrons relax, without spin, and the atoms and the other core electrons are held. That cost less the 1s level's depth is set against its mean over eight O, or two atoms of that metal, drawn at random from the perfect cell, and the difference is added to the initial-state shift. A defect's cell is aligned with the perfect one on the levels of the half of the atoms that lie furthest from the defect. The atoms described are any hydroxyl's O, the nearest metal to any H on metal and, where electrons are trapped, the nearby metal or pair of metals whose spheres gain most s electrons in r²SCAN. Beside an H, those must also match the metals that hold the electrons in our DFT code. If that leaves no O or no metal, the most changed one is added, which is that within 4 Å whose 1s level the defect moves most, up or down. In, Ga and Zn count as bonded to O within 2.65, 2.35 and 2.5 Å, and to H within 2.45, 2.2 and 2.25, and H to O within 1.3. An initial-state shift can have the wrong sign beside a defect: in our first 450 or so defects, r²SCAN's hole added 0.4 to 1.0 eV at a hydroxyl, and took 0.3 to 1.0 eV from a metal with trapped electrons, 0.2 ± 0.1 from a hydride's metal and 0.1 ± 0.2 from an O beside a vacancy. Beside a charged defect that was alone, with no free carriers, the shifts would be roughly 0.2 eV higher for each positive charge and lower for each negative one, which can be 100% of them, and that isn't added. The few drawn atoms leave the zero of the shifts with a hole unsure by about 0.04 eV, or 8% of a shift of 0.5 eV. In five defects' cells, a cutoff of 600 eV or four k-points moved r²SCAN's shifts by at most 0.01 eV, or 2% of their mean size. Between gases, such shifts were within about 5% of those of PySCF with all electrons, though each metal had only two or three gases. No larger cell was tried, and no second code has repeated a film. Against hydroxyls' measured O 1s shifts in eight crystalline hydroxides and oxyhydroxides, r²SCAN's were 14% (0.16 eV) off on average, mostly too small, which passes our bar of 25%. LAK's and HSE06's were 12% off. In amorphous InGaZnO₄, ZnGa₂O₄ and ZnAl₂O₄, seven separations of O 1s from a metal's line, less the same in that metal's own oxide, were 92% (0.23 eV) off in r²SCAN, which misses that bar, though the sources themselves scatter by 0.1 to 0.3 eV. The shifts of metal–metal bonds in GaSe and InSe had the right sign and were 33% too small, but are too few for a test. No shift at a vacancy or a hydride was checked."], "members": [{"member": "cell 1, site 73, In 11 (4 O)", "note": "Its form is of a sort that in HSE06 is almost never as stable as charge +1, except in Ga-rich films with no In.", "LAK": -0.4}, {"note": "Its form is shallow in r²SCAN, and may ionise in a larger cell. Its form leaves a lasting rearrangement of the film. Its form lies over another that a wider search found at its site. Its form is of a sort that in HSE06 is almost never as stable as charge +1, except in Ga-rich films with no In.", "r²SCAN": -0.57, "LAK": -0.59, "HSE06": -0.62}, {"note": "Its form is shallow in r²SCAN, and may ionise in a larger cell. Its form leaves a lasting rearrangement of the film. Its form lies over another that a wider search found at its site. Its form is of a sort that in HSE06 is almost never as stable as charge +1, except in Ga-rich films with no In.", "r²SCAN": 0.0, "LAK": -0.01, "HSE06": 0.0}, {"member": "cell 2, site 126, In 17 (4 O)", "note": "Its form leaves a lasting rearrangement of the film. Its form is of a sort that in HSE06 is almost never as stable as charge +1, except in Ga-rich films with no In.", "r²SCAN": -0.01, "LAK": -0.04, "HSE06": 0.02}, {"member": "cell 2, site 126, In 3 (3 O)", "note": "Its form leaves a lasting rearrangement of the film. Its form is of a sort that in HSE06 is almost never as stable as charge +1, except in Ga-rich films with no In.", "r²SCAN": -0.08, "LAK": -0.08, "HSE06": -0.04}, {"note": "Its form is shallow in r²SCAN, and may ionise in a larger cell. Its form is of a sort that in HSE06 is almost never as stable as charge +1, except in Ga-rich films with no In.", "r²SCAN": -0.55, "LAK": -0.54, "HSE06": -0.63}, {"member": "cell 3, site 109, In 7 (4 O)", "note": "Its form is shallow in r²SCAN, and may ionise in a larger cell. Its form leaves a lasting rearrangement of the film. Its form lies over another that a wider search found at its site. Its form is of a sort that in HSE06 is almost never as stable as charge +1, except in Ga-rich films with no In.", "r²SCAN": -0.21, "LAK": -0.2, "HSE06": -0.27}, {"note": "Its form is shallow in r²SCAN, and may ionise in a larger cell. Its form is of a sort that in HSE06 is almost never as stable as charge +1, except in Ga-rich films with no In."}, {"member": "cell 3, site 122, In 15 (4 O)", "note": "Its form leaves a lasting rearrangement of the film. Its form lies over another that a wider search found at its site. Its form is of a sort that in HSE06 is almost never as stable as charge +1, except in Ga-rich films with no In.", "r²SCAN": -0.34, "LAK": -0.36, "HSE06": -0.4}, {"member": "cell 3, site 122, In 17 (3 O)", "note": "Its form leaves a lasting rearrangement of the film. Its form lies over another that a wider search found at its site. Its form is of a sort that in HSE06 is almost never as stable as charge +1, except in Ga-rich films with no In.", "LAK": -0.18, "HSE06": -0.18}, {"member": "cell 4, site 107, In 11 (4 O)", "note": "Its form is shallow in r²SCAN, and may ionise in a larger cell. Its form leaves a lasting rearrangement of the film. Its form is of a sort that in HSE06 is almost never as stable as charge +1, except in Ga-rich films with no In.", "r²SCAN": -0.58, "LAK": -0.62, "HSE06": -0.63}, {"member": "cell 4, site 107, In 14 (5 O)", "note": "Its form is shallow in r²SCAN, and may ionise in a larger cell. Its form leaves a lasting rearrangement of the film. Its form is of a sort that in HSE06 is almost never as stable as charge +1, except in Ga-rich films with no In.", "r²SCAN": -0.53, "LAK": -0.59, "HSE06": -0.6}, {"member": "cell 4, site 136, In 9 (3 O)", "note": "Its form leaves a lasting rearrangement of the film. Its form lies over another that a wider search found at its site. Its form is of a sort that in HSE06 is almost never as stable as charge +1, except in Ga-rich films with no In.", "r²SCAN": -0.15, "HSE06": -0.14}, {"member": "cell 4, site 136, from a later search, In 9 (3 O)", "note": "Its form is of a sort that in HSE06 is almost never as stable as charge +1, except in Ga-rich films with no In.", "r²SCAN": -0.15, "HSE06": -0.14}, {"member": "cell 5, site 118, In 0 (3 O and 1 H)", "note": "Its form is shallow in r²SCAN, and may ionise in a larger cell. Its form lies over another that a wider search found at its site. Its form is of a sort that in HSE06 is almost never as stable as charge +1, except in Ga-rich films with no In.", "r²SCAN": -0.51, "LAK": -0.5, "HSE06": -0.59}, {"member": "cell 5, site 159, In 3 (4 O)", "note": "Its form lies over another that a wider search found at its site. Its form is of a sort that in HSE06 is almost never as stable as charge +1, except in Ga-rich films with no In.", "LAK": -0.39, "HSE06": -0.47}, {"member": "cell 5, site 81, In 10 (4 O and 1 H)", "note": "Its form is of a sort that in HSE06 is almost never as stable as charge +1, except in Ga-rich films with no In.", "HSE06": -0.29}, {"member": "cell 6, site 116, In 6 (4 O)", "note": "Its form is shallow in r²SCAN, and may ionise in a larger cell. Its form is of a sort that in HSE06 is almost never as stable as charge +1, except in Ga-rich films with no In.", "LAK": -0.83, "HSE06": -0.92}, {"member": "cell 6, site 122, In 8 (3 O)", "note": "Its form is shallow in r²SCAN, and may ionise in a larger cell. Its form lies over another that a wider search found at its site. Its form is of a sort that in HSE06 is almost never as stable as charge +1, except in Ga-rich films with no In.", "r²SCAN": -0.53, "LAK": -0.54, "HSE06": -0.6}, {"member": "cell 6, site 156, In 0 (4 O)", "note": "Its form is shallow in r²SCAN, and may ionise in a larger cell. Its form lies over another that a wider search found at its site. Its form is of a sort that in HSE06 is almost never as stable as charge +1, except in Ga-rich films with no In.", "r²SCAN": -0.61, "LAK": -0.65, "HSE06": -0.73}, {"member": "cell 7, site 125, In 2 (3 O)", "note": "Its form is of a sort that in HSE06 is almost never as stable as charge +1, except in Ga-rich films with no In.", "r²SCAN": -0.6, "LAK": -0.59, "HSE06": -0.64}, {"member": "cell 8, site 130, In 0 (4 O)", "note": "Its form is of a sort that in HSE06 is almost never as stable as charge +1, except in Ga-rich films with no In.", "HSE06": -0.45}, {"member": "cell 8, site 133, In 13 (3 O)", "note": "Its form is of a sort that in HSE06 is almost never as stable as charge +1, except in Ga-rich films with no In.", "r²SCAN": 0.09, "LAK": 0.1, "HSE06": 0.09}]}, {"quantity": "the Zn 2p shift of a metal with a share of the trapped electrons at charge −1 (with two electrons trapped on metals), with the hole, in eV", "methods_and_checks": ["Plane-wave PAW DFT in VASP 6.6.1, with the potentials In_d, Ga_d_GW, Zn, O and H, at 450 eV, in a periodic amorphous cell of about 72 metal atoms, made self-consistent at the one k-point (¼, ¼, ¼). Each run begins with a rough one in PBEsol, which in a charged cell gives a BRMIX warning, as it starts from neutral atoms. Every run is a single point at a structure that r²SCAN relaxed in our DFT code, in a cell that a learned potential had quenched. A defect's structure is a minimum from a search about one site. It needn't be the lowest there, nor its charge the stable one. The cell has one defect for about 100 O, and a uniform background cancels any charge. Its O are matched to the perfect film's by the least movement, which also names any vacant site, and a distance from the defect is from the nearest of that site and its H. r²SCAN and LAK are meta-GGAs, and HSE06 is a screened hybrid. A shift is a core electron's binding energy, as XPS sees it, less its element's mean in the perfect cell. An initial-state shift has no hole, and is that of the depth of r²SCAN's 1s level, for the metals too. A shift with the hole comes from the cost in total energy of taking an electron from one atom's O 1s, In 3d, Ga 2p or Zn 2p shell and out of the cell, while the valence electrons relax, without spin, and the atoms and the other core electrons are held. That cost less the 1s level's depth is set against its mean over eight O, or two atoms of that metal, drawn at random from the perfect cell, and the difference is added to the initial-state shift. A defect's cell is aligned with the perfect one on the levels of the half of the atoms that lie furthest from the defect. The atoms described are any hydroxyl's O, the nearest metal to any H on metal and, where electrons are trapped, the nearby metal or pair of metals whose spheres gain most s electrons in r²SCAN. Beside an H, those must also match the metals that hold the electrons in our DFT code. If that leaves no O or no metal, the most changed one is added, which is that within 4 Å whose 1s level the defect moves most, up or down. In, Ga and Zn count as bonded to O within 2.65, 2.35 and 2.5 Å, and to H within 2.45, 2.2 and 2.25, and H to O within 1.3. An initial-state shift can have the wrong sign beside a defect: in our first 450 or so defects, r²SCAN's hole added 0.4 to 1.0 eV at a hydroxyl, and took 0.3 to 1.0 eV from a metal with trapped electrons, 0.2 ± 0.1 from a hydride's metal and 0.1 ± 0.2 from an O beside a vacancy. Beside a charged defect that was alone, with no free carriers, the shifts would be roughly 0.2 eV higher for each positive charge and lower for each negative one, which can be 100% of them, and that isn't added. The few drawn atoms leave the zero of the shifts with a hole unsure by about 0.04 eV, or 8% of a shift of 0.5 eV. In five defects' cells, a cutoff of 600 eV or four k-points moved r²SCAN's shifts by at most 0.01 eV, or 2% of their mean size. Between gases, such shifts were within about 5% of those of PySCF with all electrons, though each metal had only two or three gases. No larger cell was tried, and no second code has repeated a film. Against hydroxyls' measured O 1s shifts in eight crystalline hydroxides and oxyhydroxides, r²SCAN's were 14% (0.16 eV) off on average, mostly too small, which passes our bar of 25%. LAK's and HSE06's were 12% off. In amorphous InGaZnO₄, ZnGa₂O₄ and ZnAl₂O₄, seven separations of O 1s from a metal's line, less the same in that metal's own oxide, were 92% (0.23 eV) off in r²SCAN, which misses that bar, though the sources themselves scatter by 0.1 to 0.3 eV. The shifts of metal–metal bonds in GaSe and InSe had the right sign and were 33% too small, but are too few for a test. No shift at a vacancy or a hydride was checked."], "members": [{"member": "cell 1, site 81, Zn 37 (3 O)", "note": "Its form is shallow in r²SCAN, and may ionise in a larger cell. Its form lies over another that a wider search found at its site. Its form is of a sort that in HSE06 is almost never as stable as charge +1, except in Ga-rich films with no In.", "r²SCAN": -0.04, "LAK": -0.08, "HSE06": -0.14}, {"note": "Its form is shallow in r²SCAN, and may ionise in a larger cell. Its form leaves a lasting rearrangement of the film. Its form is of a sort that in HSE06 is almost never as stable as charge +1, except in Ga-rich films with no In.", "r²SCAN": -0.36, "LAK": -0.39}, {"note": "Its form is shallow in r²SCAN, and may ionise in a larger cell. Its form leaves a lasting rearrangement of the film. Its form is of a sort that in HSE06 is almost never as stable as charge +1, except in Ga-rich films with no In.", "r²SCAN": 0.01, "LAK": -0.03, "HSE06": -0.03}, {"member": "cell 3, site 109, Zn 40 (3 O)", "note": "Its form is shallow in r²SCAN, and may ionise in a larger cell. Its form leaves a lasting rearrangement of the film. Its form lies over another that a wider search found at its site. Its form is of a sort that in HSE06 is almost never as stable as charge +1, except in Ga-rich films with no In.", "r²SCAN": -0.21}, {"note": "Its form is shallow in r²SCAN, and may ionise in a larger cell. Its form is of a sort that in HSE06 is almost never as stable as charge +1, except in Ga-rich films with no In.", "r²SCAN": 0.0, "LAK": -0.05, "HSE06": -0.04}, {"member": "cell 4, site 136, Zn 46 (3 O)", "note": "Its form leaves a lasting rearrangement of the film. Its form lies over another that a wider search found at its site. Its form is of a sort that in HSE06 is almost never as stable as charge +1, except in Ga-rich films with no In.", "r²SCAN": 0.12, "LAK": 0.06, "HSE06": 0.12}, {"member": "cell 4, site 85, Zn 68 (2 O)", "note": "Its form is shallow in r²SCAN, and may ionise in a larger cell. Its form leaves a lasting rearrangement of the film. Its form lies over another that a wider search found at its site. Its form is of a sort that in HSE06 is almost never as stable as charge +1, except in Ga-rich films with no In.", "r²SCAN": -0.04, "LAK": -0.07, "HSE06": -0.08}, {"member": "cell 5, site 159, Zn 45 (3 O)", "note": "Its form lies over another that a wider search found at its site. Its form is of a sort that in HSE06 is almost never as stable as charge +1, except in Ga-rich films with no In.", "r²SCAN": 0.18}, {"member": "cell 6, site 156, Zn 61 (3 O)", "note": "Its form is shallow in r²SCAN, and may ionise in a larger cell. Its form lies over another that a wider search found at its site. Its form is of a sort that in HSE06 is almost never as stable as charge +1, except in Ga-rich films with no In.", "LAK": -0.44, "HSE06": -0.46}, {"member": "cell 7, site 108, Zn 52 (3 O)", "note": "Its form is shallow in r²SCAN, and may ionise in a larger cell. Its form lies over another that a wider search found at its site. Its form is of a sort that in HSE06 is almost never as stable as charge +1, except in Ga-rich films with no In.", "LAK": -0.48}, {"member": "cell 7, site 125, Zn 41 (3 O)", "note": "Its form is of a sort that in HSE06 is almost never as stable as charge +1, except in Ga-rich films with no In.", "r²SCAN": 0.06, "LAK": 0.03, "HSE06": 0.05}, {"member": "cell 7, site 139, Zn 69 (2 O)", "note": "Its form lies over another that a wider search found at its site. Its form is of a sort that in HSE06 is almost never as stable as charge +1, except in Ga-rich films with no In.", "r²SCAN": 0.64, "LAK": 0.61, "HSE06": 0.62}, {"member": "cell 7, site 139, from a later search, Zn 69 (3 O)", "note": "Its form is shallow in r²SCAN, and may ionise in a larger cell. Its form is of a sort that in HSE06 is almost never as stable as charge +1, except in Ga-rich films with no In.", "r²SCAN": -0.01, "LAK": -0.06, "HSE06": -0.04}, {"member": "cell 8, site 79, Zn 68 (3 O)", "note": "Its form leaves a lasting rearrangement of the film. Its form is of a sort that in HSE06 is almost never as stable as charge +1, except in Ga-rich films with no In.", "r²SCAN": 0.13, "LAK": 0.06, "HSE06": 0.09}]}, {"quantity": "the Zn 2p shift of the nearest metal to an H on metal at charge +1, with the hole, in eV", "methods_and_checks": ["Plane-wave PAW DFT in VASP 6.6.1, with the potentials In_d, Ga_d_GW, Zn, O and H, at 450 eV, in a periodic amorphous cell of about 72 metal atoms, made self-consistent at the one k-point (¼, ¼, ¼). Each run begins with a rough one in PBEsol, which in a charged cell gives a BRMIX warning, as it starts from neutral atoms. Every run is a single point at a structure that r²SCAN relaxed in our DFT code, in a cell that a learned potential had quenched. A defect's structure is a minimum from a search about one site. It needn't be the lowest there, nor its charge the stable one. The cell has one defect for about 100 O, and a uniform background cancels any charge. Its O are matched to the perfect film's by the least movement, which also names any vacant site, and a distance from the defect is from the nearest of that site and its H. r²SCAN and LAK are meta-GGAs, and HSE06 is a screened hybrid. A shift is a core electron's binding energy, as XPS sees it, less its element's mean in the perfect cell. An initial-state shift has no hole, and is that of the depth of r²SCAN's 1s level, for the metals too. A shift with the hole comes from the cost in total energy of taking an electron from one atom's O 1s, In 3d, Ga 2p or Zn 2p shell and out of the cell, while the valence electrons relax, without spin, and the atoms and the other core electrons are held. That cost less the 1s level's depth is set against its mean over eight O, or two atoms of that metal, drawn at random from the perfect cell, and the difference is added to the initial-state shift. A defect's cell is aligned with the perfect one on the levels of the half of the atoms that lie furthest from the defect. The atoms described are any hydroxyl's O, the nearest metal to any H on metal and, where electrons are trapped, the nearby metal or pair of metals whose spheres gain most s electrons in r²SCAN. Beside an H, those must also match the metals that hold the electrons in our DFT code. If that leaves no O or no metal, the most changed one is added, which is that within 4 Å whose 1s level the defect moves most, up or down. In, Ga and Zn count as bonded to O within 2.65, 2.35 and 2.5 Å, and to H within 2.45, 2.2 and 2.25, and H to O within 1.3. An initial-state shift can have the wrong sign beside a defect: in our first 450 or so defects, r²SCAN's hole added 0.4 to 1.0 eV at a hydroxyl, and took 0.3 to 1.0 eV from a metal with trapped electrons, 0.2 ± 0.1 from a hydride's metal and 0.1 ± 0.2 from an O beside a vacancy. Beside a charged defect that was alone, with no free carriers, the shifts would be roughly 0.2 eV higher for each positive charge and lower for each negative one, which can be 100% of them, and that isn't added. The few drawn atoms leave the zero of the shifts with a hole unsure by about 0.04 eV, or 8% of a shift of 0.5 eV. In five defects' cells, a cutoff of 600 eV or four k-points moved r²SCAN's shifts by at most 0.01 eV, or 2% of their mean size. Between gases, such shifts were within about 5% of those of PySCF with all electrons, though each metal had only two or three gases. No larger cell was tried, and no second code has repeated a film. Against hydroxyls' measured O 1s shifts in eight crystalline hydroxides and oxyhydroxides, r²SCAN's were 14% (0.16 eV) off on average, mostly too small, which passes our bar of 25%. LAK's and HSE06's were 12% off. In amorphous InGaZnO₄, ZnGa₂O₄ and ZnAl₂O₄, seven separations of O 1s from a metal's line, less the same in that metal's own oxide, were 92% (0.23 eV) off in r²SCAN, which misses that bar, though the sources themselves scatter by 0.1 to 0.3 eV. The shifts of metal–metal bonds in GaSe and InSe had the right sign and were 33% too small, but are too few for a test. No shift at a vacancy or a hydride was checked."], "members": [{"member": "cell 1, site 81, Zn 53 (3 O and 1 H)", "r²SCAN": 0.19, "LAK": 0.17, "HSE06": 0.17}, {"note": "Its form lies over another that a wider search found at its site."}, {"member": "cell 2, site 126, Zn 58 (3 O and 1 H)", "note": "Its form leaves a lasting rearrangement of the film.", "r²SCAN": 0.55, "LAK": 0.52, "HSE06": 0.58}, {"member": "cell 3, site 109, Zn 50 (3 O and 1 H)", "r²SCAN": -0.3, "LAK": -0.38, "HSE06": -0.3}, {"note": "Its form lies over another that a wider search found at its site.", "r²SCAN": 0.4}, {"member": "cell 4, site 107, Zn 62 (3 O and 1 H)", "r²SCAN": 0.23, "LAK": 0.21, "HSE06": 0.25}, {"member": "cell 5, site 81, Zn 38 (3 O and 1 H)", "r²SCAN": 0.47, "HSE06": 0.45}, {"member": "cell 6, site 116, Zn 38 (3 O and 1 H)", "r²SCAN": 0.36, "LAK": 0.32}, {"member": "cell 6, site 122, Zn 51 (3 O and 1 H)", "note": "Its form lies over another that a wider search found at its site.", "r²SCAN": 0.29, "HSE06": 0.3}, {"member": "cell 7, site 125, Zn 39 (3 O and 1 H)", "r²SCAN": 0.56, "LAK": 0.54, "HSE06": 0.6}, {"member": "cell 7, site 139, Zn 54 (3 O and 1 H)", "r²SCAN": 0.23, "LAK": 0.21}, {"member": "cell 8, site 133, Zn 65 (3 O and 1 H)", "r²SCAN": 0.48, "HSE06": 0.46}]}]}